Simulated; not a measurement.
{"series": "Quadrupole couplings: added H atoms in amorphous In–Ga–Zn oxide (In:Ga:Zn = 1:1:4)", "what_changes": "the site", "about": "These values are gathered from the members' own records, and the series may have further members that aren't given here. A pair of members is compared in the methods that have both. The methods disagree on it if two put it in opposite orders, each by more than any stated margin, and it's otherwise too close to tell if one is within that margin. Signs are counted likewise. A percentage is null where the mean size is within the margin. Agreement between methods doesn't show that they're right.", "quantities": [{"quantity": "the size of ²H's C_Q at a hydroxyl's H at charge −1 (with two electrons trapped on metals), in MHz", "methods_and_checks": ["Plane-wave PAW DFT in VASP 6.6.1, with the potentials In_d, Ga_d_GW, Zn, O and H, at 450 eV, in a periodic amorphous cell of about 72 metal atoms, made self-consistent at the one k-point (¼, ¼, ¼). Each run begins with a rough one in PBEsol, which in a charged cell gives a BRMIX warning, as it starts from neutral atoms. Every run is a single point at a structure that r²SCAN relaxed in our DFT code, in a cell that a learned potential had quenched. A defect's structure is a minimum from a search about one site. It needn't be the lowest there, nor its charge the stable one. The cell has one defect for about 100 O, and a uniform background cancels any charge. Its O are matched to the perfect film's by the least movement, which also names any vacant site, and a distance from the defect is from the nearest of that site and its H. r²SCAN and LAK are meta-GGAs, and HSE06 is a screened hybrid. A quadrupole coupling, as NMR sees it, is C_Q = eQV_zz/h, where V_zz is the largest principal value in size of the electric field gradient at the nucleus, with the atoms at rest and no spin. η is that tensor's asymmetry, from 0 to 1, and near 1 the sign of C_Q means little. Q is 2.85783 for ²H, −25.58 for ¹⁷O, 772 for ¹¹⁵In, 107 for ⁷¹Ga and 122 for ⁶⁷Zn, in mb (Pyykkö, Mol. Phys. 116, 1328, 2018), the last good to 8%. The cores are frozen, so their polarisation is left out. The atoms described are any H, any hydroxyl's O, the nearest metal to any H on metal and, where electrons are trapped, the nearby metal or pair of metals whose spheres gain most s electrons in r²SCAN. Beside an H, those must also match the metals that hold the electrons in our DFT code. If that leaves no O or no metal, the most changed one is added, which is that within 4 Å whose 1s level the defect moves most, up or down. In, Ga and Zn count as bonded to O within 2.65, 2.35 and 2.5 Å, and to H within 2.45, 2.2 and 2.25, and H to O within 1.3. Against PySCF's r²SCAN with all electrons in 11 small molecules, the gradients at In, Ga and Zn were on average 10 to 12% too small with the usual potentials, and 2 to 4% with semicore ones, which free the next s and p shells. With either they were about 4% too small at O, and 3% too large at H. In four cells of amorphous InGaZnO₄, semicore potentials raised In's by 10%, Ga's by 9% and Zn's by 4%. No value here is corrected for that. In five defects' cells with the usual potentials, a cutoff of 600 eV or four k-points moved an element's in r²SCAN by under 1% on average. No larger cell was tried, and no second code has repeated a film. Against seven measured couplings of Zn, Ga and O in crystalline oxides and hydroxides, r²SCAN's median miss was 20%, which misses our bar of 15%, LAK's 20% and HSE06's 18%. r²SCAN's were 20 to 26% too small at three Ga, 43% at the one Zn, and up to 17% too large at three O. With semicore potentials, which we tried afterwards, its median miss was 18%. We found none at In or H, or in a film."], "members": [{"member": "cell 1, site 103, H 156 (In2Zn)", "note": "Its form is shallow in r²SCAN, and may ionise in a larger cell. Its form is of a sort that in HSE06 is almost never as stable as charge +1, except in Ga-rich films with no In.", "r²SCAN": 0.262, "LAK": 0.262, "HSE06": 0.263}, {"member": "cell 1, site 131, H 156 (In2Zn2)", "note": "Its form is shallow in r²SCAN, and may ionise in a larger cell. Its form is of a sort that in HSE06 is almost never as stable as charge +1, except in Ga-rich films with no In.", "r²SCAN": 0.242, "LAK": 0.24, "HSE06": 0.244}, {"member": "cell 1, site 80, H 156 (In2Zn)", "note": "Its form is shallow in r²SCAN, and may ionise in a larger cell. Its form is of a sort that in HSE06 is almost never as stable as charge +1, except in Ga-rich films with no In.", "r²SCAN": 0.295, "LAK": 0.295, "HSE06": 0.297}, {"member": "cell 1, site 83, H 156 (GaZn2)", "note": "Its form is shallow in r²SCAN, and may ionise in a larger cell. Its form leaves a lasting rearrangement of the film. Its form is of a sort that in HSE06 is almost never as stable as charge +1, except in Ga-rich films with no In.", "r²SCAN": 0.264, "LAK": 0.264, "HSE06": 0.266}, {"member": "cell 2, site 110, H 156 (InZn2)", "note": "Its form leaves a lasting rearrangement of the film. Its form lies over another that a wider search found at its site. Its form is of a sort that in HSE06 is almost never as stable as charge +1, except in Ga-rich films with no In.", "r²SCAN": 0.174, "LAK": 0.171, "HSE06": 0.174}, {"member": "cell 2, site 110, from a search of the whole cell, H 156 (Zn3)", "note": "Its form is shallow in r²SCAN, and may ionise in a larger cell. Its form leaves a lasting rearrangement of the film. Its form is of a sort that in HSE06 is almost never as stable as charge +1, except in Ga-rich films with no In.", "r²SCAN": 0.185, "LAK": 0.182, "HSE06": 0.185}, {"member": "cell 2, site 119, H 156 (InZn)", "note": "Its form is shallow in r²SCAN, and may ionise in a larger cell. Its form is of a sort that in HSE06 is almost never as stable as charge +1, except in Ga-rich films with no In.", "r²SCAN": 0.283, "LAK": 0.282, "HSE06": 0.284}, {"member": "cell 2, site 146, H 156 (In3)", "note": "Its form is shallow in r²SCAN, and may ionise in a larger cell. Its form leaves a lasting rearrangement of the film. Its form is of a sort that in HSE06 is almost never as stable as charge +1, except in Ga-rich films with no In.", "r²SCAN": 0.179, "LAK": 0.176, "HSE06": 0.18}, {"member": "cell 2, site 98, H 156 (InZn2)", "note": "Its form is shallow in r²SCAN, and may ionise in a larger cell. Its form leaves a lasting rearrangement of the film. Its form is of a sort that in HSE06 is almost never as stable as charge +1, except in Ga-rich films with no In.", "r²SCAN": 0.273, "LAK": 0.272, "HSE06": 0.275}, {"member": "cell 3, site 113, H 156 (GaZn2)", "note": "Its form is shallow in r²SCAN, and may ionise in a larger cell. Its form is of a sort that in HSE06 is almost never as stable as charge +1, except in Ga-rich films with no In.", "r²SCAN": 0.238, "LAK": 0.237, "HSE06": 0.239}, {"member": "cell 3, site 128, H 156 (InZn2)", "note": "Its form is shallow in r²SCAN, and may ionise in a larger cell. Its form is of a sort that in HSE06 is almost never as stable as charge +1, except in Ga-rich films with no In.", "r²SCAN": 0.234, "LAK": 0.233, "HSE06": 0.235}, {"member": "cell 3, site 145, H 156 (Zn3)", "note": "Its form lies over another that a wider search found at its site. Its form is of a sort that in HSE06 is almost never as stable as charge +1, except in Ga-rich films with no In.", "r²SCAN": 0.187, "LAK": 0.185, "HSE06": 0.187}, {"member": "cell 3, site 145, from a search of the whole cell, H 156 (Zn3)", "note": "Its form is shallow in r²SCAN, and may ionise in a larger cell. Its form is of a sort that in HSE06 is almost never as stable as charge +1, except in Ga-rich films with no In.", "r²SCAN": 0.237, "LAK": 0.236, "HSE06": 0.238}, {"member": "cell 3, site 83, H 156 (InZn2)", "note": "Its form is shallow in r²SCAN, and may ionise in a larger cell. Its form is of a sort that in HSE06 is almost never as stable as charge +1, except in Ga-rich films with no In. Its form relaxes to another structure in HSE06.", "r²SCAN": 0.239, "LAK": 0.238, "HSE06": 0.241}, {"member": "cell 4, site 118, H 156 (Zn2)", "note": "Its form is of a sort that in HSE06 is almost never as stable as charge +1, except in Ga-rich films with no In.", "r²SCAN": 0.293, "LAK": 0.294, "HSE06": 0.295}, {"member": "cell 4, site 125, H 156 (Zn2)", "note": "Its form is shallow in r²SCAN, and may ionise in a larger cell. Its form is of a sort that in HSE06 is almost never as stable as charge +1, except in Ga-rich films with no In.", "r²SCAN": 0.278, "LAK": 0.276, "HSE06": 0.28}, {"member": "cell 4, site 130, H 156 (InGaZn)", "note": "Its form leaves a lasting rearrangement of the film. Its form lies over another that a wider search found at its site. Its form is of a sort that in HSE06 is almost never as stable as charge +1, except in Ga-rich films with no In.", "r²SCAN": 0.286, "LAK": 0.286, "HSE06": 0.287}, {"member": "cell 4, site 130, from a search of the whole cell, H 156 (Zn3)", "note": "Its form leaves a lasting rearrangement of the film. Its form is of a sort that in HSE06 is almost never as stable as charge +1, except in Ga-rich films with no In.", "r²SCAN": 0.306, "LAK": 0.306, "HSE06": 0.308}, {"member": "cell 4, site 133, H 156 (InZn)", "note": "Its form leaves a lasting rearrangement of the film. Its form is of a sort that in HSE06 is almost never as stable as charge +1, except in Ga-rich films with no In.", "r²SCAN": 0.156, "LAK": 0.151, "HSE06": 0.156}, {"member": "cell 5, site 107, H 156 (InZn)", "note": "Its form leaves a lasting rearrangement of the film. Its form is of a sort that in HSE06 is almost never as stable as charge +1, except in Ga-rich films with no In.", "r²SCAN": 0.306, "LAK": 0.306, "HSE06": 0.308}, {"member": "cell 5, site 79, H 156 (Zn3)", "note": "Its form lies over another that a wider search found at its site. Its form is of a sort that in HSE06 is almost never as stable as charge +1, except in Ga-rich films with no In.", "r²SCAN": 0.312, "LAK": 0.313, "HSE06": 0.314}, {"member": "cell 5, site 97, H 156 (Zn3)", "note": "Its form leaves a lasting rearrangement of the film. Its form is of a sort that in HSE06 is almost never as stable as charge +1, except in Ga-rich films with no In.", "r²SCAN": 0.187, "LAK": 0.185, "HSE06": 0.188}, {"member": "cell 6, site 102, H 156 (Zn3)", "note": "Its form leaves a lasting rearrangement of the film. Its form is of a sort that in HSE06 is almost never as stable as charge +1, except in Ga-rich films with no In.", "r²SCAN": 0.143, "LAK": 0.138, "HSE06": 0.142}, {"member": "cell 6, site 108, H 156 (GaZn2)", "note": "Its form is shallow in r²SCAN, and may ionise in a larger cell. Its form is of a sort that in HSE06 is almost never as stable as charge +1, except in Ga-rich films with no In.", "r²SCAN": 0.229, "LAK": 0.228, "HSE06": 0.23}, {"member": "cell 6, site 118, H 156 (GaZn2)", "note": "Its form is shallow in r²SCAN, and may ionise in a larger cell. Its form leaves a lasting rearrangement of the film. Its form is of a sort that in HSE06 is almost never as stable as charge +1, except in Ga-rich films with no In. Its form relaxes to another structure in HSE06.", "r²SCAN": 0.219, "LAK": 0.218, "HSE06": 0.22}, {"member": "cell 6, site 94, H 156 (GaZn2)", "note": "Its form is shallow in r²SCAN, and may ionise in a larger cell. Its form leaves a lasting rearrangement of the film. Its form is of a sort that in HSE06 is almost never as stable as charge +1, except in Ga-rich films with no In.", "r²SCAN": 0.226, "LAK": 0.225, "HSE06": 0.227}], "agreement": {"margin": 0.002, "all methods": {"on_each_member's_sign": {"agree": 26, "disagree": 0}, "on_each_pair's_order": {"agree": 315, "disagree": 0, "too_close_to_tell": 10}}, "LAK against r²SCAN": {"on_each_member's_sign": {"agree": 26, "disagree": 0}, "on_each_pair's_order": {"agree": 315, "disagree": 0, "too_close_to_tell": 10}, "mean_difference": -0.00131, "mean_absolute_difference_as_percent_of_the_mean_size": 0.6, "mean_absolute_difference_in_changes_between_members_as_percent_of_their_mean_size": 2.9}, "HSE06 against r²SCAN": {"on_each_member's_sign": {"agree": 26, "disagree": 0}, "on_each_pair's_order": {"agree": 316, "disagree": 0, "too_close_to_tell": 9}, "mean_difference": 0.00115, "mean_absolute_difference_as_percent_of_the_mean_size": 0.5, "mean_absolute_difference_in_changes_between_members_as_percent_of_their_mean_size": 1.6}}}, {"quantity": "the size of ²H's C_Q at a hydroxyl's H at charge +1, in MHz", "methods_and_checks": ["Plane-wave PAW DFT in VASP 6.6.1, with the potentials In_d, Ga_d_GW, Zn, O and H, at 450 eV, in a periodic amorphous cell of about 72 metal atoms, made self-consistent at the one k-point (¼, ¼, ¼). Each run begins with a rough one in PBEsol, which in a charged cell gives a BRMIX warning, as it starts from neutral atoms. Every run is a single point at a structure that r²SCAN relaxed in our DFT code, in a cell that a learned potential had quenched. A defect's structure is a minimum from a search about one site. It needn't be the lowest there, nor its charge the stable one. The cell has one defect for about 100 O, and a uniform background cancels any charge. Its O are matched to the perfect film's by the least movement, which also names any vacant site, and a distance from the defect is from the nearest of that site and its H. r²SCAN and LAK are meta-GGAs, and HSE06 is a screened hybrid. A quadrupole coupling, as NMR sees it, is C_Q = eQV_zz/h, where V_zz is the largest principal value in size of the electric field gradient at the nucleus, with the atoms at rest and no spin. η is that tensor's asymmetry, from 0 to 1, and near 1 the sign of C_Q means little. Q is 2.85783 for ²H, −25.58 for ¹⁷O, 772 for ¹¹⁵In, 107 for ⁷¹Ga and 122 for ⁶⁷Zn, in mb (Pyykkö, Mol. Phys. 116, 1328, 2018), the last good to 8%. The cores are frozen, so their polarisation is left out. The atoms described are any H, any hydroxyl's O, the nearest metal to any H on metal and, where electrons are trapped, the nearby metal or pair of metals whose spheres gain most s electrons in r²SCAN. Beside an H, those must also match the metals that hold the electrons in our DFT code. If that leaves no O or no metal, the most changed one is added, which is that within 4 Å whose 1s level the defect moves most, up or down. In, Ga and Zn count as bonded to O within 2.65, 2.35 and 2.5 Å, and to H within 2.45, 2.2 and 2.25, and H to O within 1.3. Against PySCF's r²SCAN with all electrons in 11 small molecules, the gradients at In, Ga and Zn were on average 10 to 12% too small with the usual potentials, and 2 to 4% with semicore ones, which free the next s and p shells. With either they were about 4% too small at O, and 3% too large at H. In four cells of amorphous InGaZnO₄, semicore potentials raised In's by 10%, Ga's by 9% and Zn's by 4%. No value here is corrected for that. In five defects' cells with the usual potentials, a cutoff of 600 eV or four k-points moved an element's in r²SCAN by under 1% on average. No larger cell was tried, and no second code has repeated a film. Against seven measured couplings of Zn, Ga and O in crystalline oxides and hydroxides, r²SCAN's median miss was 20%, which misses our bar of 15%, LAK's 20% and HSE06's 18%. r²SCAN's were 20 to 26% too small at three Ga, 43% at the one Zn, and up to 17% too large at three O. With semicore potentials, which we tried afterwards, its median miss was 18%. We found none at In or H, or in a film."], "members": [{"member": "cell 1, site 103, H 156 (InZn2)", "note": "Its form leaves a lasting rearrangement of the film.", "r²SCAN": 0.165, "LAK": 0.161, "HSE06": 0.165}, {"member": "cell 1, site 131, H 156 (InZn2)", "r²SCAN": 0.27, "LAK": 0.27, "HSE06": 0.273}, {"member": "cell 1, site 80, H 156 (GaZn)", "r²SCAN": 0.297, "LAK": 0.297, "HSE06": 0.298}, {"member": "cell 1, site 83, H 156 (GaZn2)", "note": "Its form leaves a lasting rearrangement of the film.", "r²SCAN": 0.174, "LAK": 0.172, "HSE06": 0.174}, {"member": "cell 2, site 110, H 156 (Zn3)", "note": "Its form leaves a lasting rearrangement of the film.", "r²SCAN": 0.237, "LAK": 0.236, "HSE06": 0.238}, {"member": "cell 2, site 119, H 156 (In2Zn)", "note": "Its form leaves a lasting rearrangement of the film.", "r²SCAN": 0.262, "LAK": 0.262, "HSE06": 0.263}, {"member": "cell 2, site 146, H 156 (InZn)", "r²SCAN": 0.192, "LAK": 0.189, "HSE06": 0.193}, {"member": "cell 2, site 98, H 156 (GaZn2)", "note": "Its form leaves a lasting rearrangement of the film.", "r²SCAN": 0.25, "LAK": 0.25, "HSE06": 0.252}, {"member": "cell 3, site 113, H 156 (InZn2)", "note": "Its form leaves a lasting rearrangement of the film.", "r²SCAN": 0.216, "LAK": 0.214, "HSE06": 0.217}, {"member": "cell 3, site 128, H 156 (InZn)", "note": "Its form leaves a lasting rearrangement of the film.", "r²SCAN": 0.225, "LAK": 0.223, "HSE06": 0.225}, {"member": "cell 3, site 145, H 156 (Zn3)", "r²SCAN": 0.232, "LAK": 0.231, "HSE06": 0.233}, {"member": "cell 4, site 118, H 156 (InZn2)", "r²SCAN": 0.251, "LAK": 0.25, "HSE06": 0.252}, {"member": "cell 4, site 125, H 156 (GaZn2)", "r²SCAN": 0.187, "LAK": 0.185, "HSE06": 0.187}, {"member": "cell 4, site 130, H 156 (GaZn)", "r²SCAN": 0.246, "LAK": 0.245, "HSE06": 0.248}, {"member": "cell 4, site 133, H 156 (Zn3)", "r²SCAN": 0.189, "LAK": 0.186, "HSE06": 0.189}, {"member": "cell 5, site 107, H 156 (Zn3)", "r²SCAN": 0.263, "LAK": 0.263, "HSE06": 0.265}, {"member": "cell 5, site 79, H 156 (InGaZn)", "r²SCAN": 0.243, "LAK": 0.242, "HSE06": 0.244}, {"member": "cell 5, site 97, H 156 (Zn3)", "r²SCAN": 0.272, "LAK": 0.272, "HSE06": 0.274}, {"member": "cell 6, site 102, H 156 (InGaZn)", "note": "Its form leaves a lasting rearrangement of the film.", "r²SCAN": 0.179, "LAK": 0.176, "HSE06": 0.179}, {"member": "cell 6, site 108, H 156 (GaZn2)", "note": "Its form leaves a lasting rearrangement of the film.", "r²SCAN": 0.216, "LAK": 0.214, "HSE06": 0.217}, {"member": "cell 6, site 118, H 156 (InZn2)", "note": "Its form leaves a lasting rearrangement of the film. Its form lies over another that a wider search found at its site.", "r²SCAN": 0.199, "LAK": 0.196, "HSE06": 0.199}, {"member": "cell 6, site 118, from a later search, H 156 (InZn2)", "note": "Its form leaves a lasting rearrangement of the film.", "r²SCAN": 0.202, "LAK": 0.199, "HSE06": 0.202}, {"member": "cell 6, site 94, H 156 (Ga2)", "note": "Its form leaves a lasting rearrangement of the film.", "r²SCAN": 0.214, "LAK": 0.212, "HSE06": 0.215}], "agreement": {"margin": 0.002, "all methods": {"on_each_member's_sign": {"agree": 23, "disagree": 0}, "on_each_pair's_order": {"agree": 246, "disagree": 0, "too_close_to_tell": 7}}, "LAK against r²SCAN": {"on_each_member's_sign": {"agree": 23, "disagree": 0}, "on_each_pair's_order": {"agree": 246, "disagree": 0, "too_close_to_tell": 7}, "mean_difference": -0.00157, "mean_absolute_difference_as_percent_of_the_mean_size": 0.7, "mean_absolute_difference_in_changes_between_members_as_percent_of_their_mean_size": 3.4}, "HSE06 against r²SCAN": {"on_each_member's_sign": {"agree": 23, "disagree": 0}, "on_each_pair's_order": {"agree": 246, "disagree": 0, "too_close_to_tell": 7}, "mean_difference": 0.000913, "mean_absolute_difference_as_percent_of_the_mean_size": 0.4, "mean_absolute_difference_in_changes_between_members_as_percent_of_their_mean_size": 2.2}}}, {"quantity": "the size of ²H's C_Q at an H on metal at charge −1, in MHz", "methods_and_checks": ["Plane-wave PAW DFT in VASP 6.6.1, with the potentials In_d, Ga_d_GW, Zn, O and H, at 450 eV, in a periodic amorphous cell of about 72 metal atoms, made self-consistent at the one k-point (¼, ¼, ¼). Each run begins with a rough one in PBEsol, which in a charged cell gives a BRMIX warning, as it starts from neutral atoms. Every run is a single point at a structure that r²SCAN relaxed in our DFT code, in a cell that a learned potential had quenched. A defect's structure is a minimum from a search about one site. It needn't be the lowest there, nor its charge the stable one. The cell has one defect for about 100 O, and a uniform background cancels any charge. Its O are matched to the perfect film's by the least movement, which also names any vacant site, and a distance from the defect is from the nearest of that site and its H. r²SCAN and LAK are meta-GGAs, and HSE06 is a screened hybrid. A quadrupole coupling, as NMR sees it, is C_Q = eQV_zz/h, where V_zz is the largest principal value in size of the electric field gradient at the nucleus, with the atoms at rest and no spin. η is that tensor's asymmetry, from 0 to 1, and near 1 the sign of C_Q means little. Q is 2.85783 for ²H, −25.58 for ¹⁷O, 772 for ¹¹⁵In, 107 for ⁷¹Ga and 122 for ⁶⁷Zn, in mb (Pyykkö, Mol. Phys. 116, 1328, 2018), the last good to 8%. The cores are frozen, so their polarisation is left out. The atoms described are any H, any hydroxyl's O, the nearest metal to any H on metal and, where electrons are trapped, the nearby metal or pair of metals whose spheres gain most s electrons in r²SCAN. Beside an H, those must also match the metals that hold the electrons in our DFT code. If that leaves no O or no metal, the most changed one is added, which is that within 4 Å whose 1s level the defect moves most, up or down. In, Ga and Zn count as bonded to O within 2.65, 2.35 and 2.5 Å, and to H within 2.45, 2.2 and 2.25, and H to O within 1.3. Against PySCF's r²SCAN with all electrons in 11 small molecules, the gradients at In, Ga and Zn were on average 10 to 12% too small with the usual potentials, and 2 to 4% with semicore ones, which free the next s and p shells. With either they were about 4% too small at O, and 3% too large at H. In four cells of amorphous InGaZnO₄, semicore potentials raised In's by 10%, Ga's by 9% and Zn's by 4%. No value here is corrected for that. In five defects' cells with the usual potentials, a cutoff of 600 eV or four k-points moved an element's in r²SCAN by under 1% on average. No larger cell was tried, and no second code has repeated a film. Against seven measured couplings of Zn, Ga and O in crystalline oxides and hydroxides, r²SCAN's median miss was 20%, which misses our bar of 15%, LAK's 20% and HSE06's 18%. r²SCAN's were 20 to 26% too small at three Ga, 43% at the one Zn, and up to 17% too large at three O. With semicore potentials, which we tried afterwards, its median miss was 18%. We found none at In or H, or in a film."], "members": [{"member": "cell 1, site 103, H 156 (Zn3)", "note": "Its form is of a sort that usually isn't the lowest at this charge.", "r²SCAN": 0.044, "LAK": 0.046, "HSE06": 0.047}, {"member": "cell 1, site 131, H 156 (Zn2)", "note": "Its form is of a sort that usually isn't the lowest at this charge.", "r²SCAN": 0.033, "LAK": 0.034, "HSE06": 0.033}, {"member": "cell 1, site 80, H 156 (InGa)", "note": "Its form leaves a lasting rearrangement of the film. Its form is of a sort that usually isn't the lowest at this charge.", "r²SCAN": 0.078, "LAK": 0.081, "HSE06": 0.079}, {"member": "cell 1, site 83, H 156 (Ga)", "note": "Its form is of a sort that usually isn't the lowest at this charge.", "r²SCAN": 0.084, "LAK": 0.087, "HSE06": 0.084}, {"member": "cell 2, site 110, H 156 (Zn2)", "note": "Its form leaves a lasting rearrangement of the film. Its form is of a sort that usually isn't the lowest at this charge.", "r²SCAN": 0.055, "LAK": 0.056, "HSE06": 0.057}, {"member": "cell 2, site 119, H 156 (In2)", "note": "Its form leaves a lasting rearrangement of the film. Its form is of a sort that usually isn't the lowest at this charge.", "r²SCAN": 0.071, "LAK": 0.074, "HSE06": 0.073}, {"member": "cell 2, site 146, H 156 (InGa)", "note": "Its form leaves a lasting rearrangement of the film. Its form is of a sort that usually isn't the lowest at this charge.", "r²SCAN": 0.082, "LAK": 0.085, "HSE06": 0.082}, {"member": "cell 2, site 98, H 156 (InZn)", "note": "Its form is of a sort that usually isn't the lowest at this charge.", "r²SCAN": 0.072, "LAK": 0.075, "HSE06": 0.075}, {"member": "cell 3, site 113, H 156 (Ga)", "note": "Its form is of a sort that usually isn't the lowest at this charge.", "r²SCAN": 0.072, "LAK": 0.075, "HSE06": 0.073}, {"member": "cell 3, site 128, H 156 (InZn)", "note": "Its form is of a sort that usually isn't the lowest at this charge.", "r²SCAN": 0.043, "LAK": 0.044, "HSE06": 0.044}, {"member": "cell 3, site 145, H 156 (Zn2)", "note": "Its form is of a sort that usually isn't the lowest at this charge.", "r²SCAN": 0.051, "LAK": 0.052, "HSE06": 0.053}, {"member": "cell 3, site 83, H 156 (Zn2)", "note": "Its form is of a sort that usually isn't the lowest at this charge.", "r²SCAN": 0.053, "LAK": 0.055, "HSE06": 0.055}, {"member": "cell 4, site 118, H 156 (In)", "note": "Its form is of a sort that usually isn't the lowest at this charge.", "r²SCAN": 0.05, "LAK": 0.052, "HSE06": 0.051}, {"member": "cell 4, site 125, H 156 (Zn2)", "note": "Its form is of a sort that usually isn't the lowest at this charge.", "r²SCAN": 0.061, "LAK": 0.062, "HSE06": 0.063}, {"member": "cell 4, site 130, H 156 (Zn2)", "note": "Its form leaves a lasting rearrangement of the film. Its form is of a sort that usually isn't the lowest at this charge.", "r²SCAN": 0.061, "LAK": 0.063, "HSE06": 0.062}, {"member": "cell 4, site 133, H 156 (InZn)", "note": "Its form is of a sort that usually isn't the lowest at this charge.", "r²SCAN": 0.053, "LAK": 0.055, "HSE06": 0.055}, {"member": "cell 5, site 107, H 156 (In2Zn)", "note": "Its form is of a sort that usually isn't the lowest at this charge.", "r²SCAN": 0.037, "LAK": 0.038, "HSE06": 0.038}, {"member": "cell 5, site 79, H 156 (Zn2)", "note": "Its form is of a sort that usually isn't the lowest at this charge.", "r²SCAN": 0.051, "LAK": 0.053, "HSE06": 0.052}, {"member": "cell 5, site 97, H 156 (Zn2)", "note": "Its form is of a sort that usually isn't the lowest at this charge.", "r²SCAN": 0.061, "LAK": 0.063, "HSE06": 0.063}, {"member": "cell 5, site 98, H 156 (InZn)", "note": "Its form is of a sort that usually isn't the lowest at this charge.", "r²SCAN": 0.065, "LAK": 0.067, "HSE06": 0.067}, {"member": "cell 6, site 102, H 156 (GaZn2)", "note": "Its form is of a sort that usually isn't the lowest at this charge.", "r²SCAN": 0.03, "LAK": 0.032, "HSE06": 0.033}, {"member": "cell 6, site 108, H 156 (InZn2)", "note": "Its form leaves a lasting rearrangement of the film. Its form is of a sort that usually isn't the lowest at this charge.", "r²SCAN": 0.03, "LAK": 0.031, "HSE06": 0.031}, {"member": "cell 6, site 118, H 156 (Zn2)", "note": "Its form is of a sort that usually isn't the lowest at this charge.", "r²SCAN": 0.071, "LAK": 0.073, "HSE06": 0.073}, {"member": "cell 6, site 94, H 156 (Zn)", "note": "Its form leaves a lasting rearrangement of the film. Its form is of a sort that usually isn't the lowest at this charge.", "r²SCAN": 0.068, "LAK": 0.07, "HSE06": 0.07}], "agreement": {"margin": 0.002, "all methods": {"on_each_member's_sign": {"agree": 24, "disagree": 0}, "on_each_pair's_order": {"agree": 252, "disagree": 0, "too_close_to_tell": 24}}, "LAK against r²SCAN": {"on_each_member's_sign": {"agree": 24, "disagree": 0}, "on_each_pair's_order": {"agree": 253, "disagree": 0, "too_close_to_tell": 23}, "mean_difference": 0.00196, "mean_absolute_difference_as_percent_of_the_mean_size": 3.4, "mean_absolute_difference_in_changes_between_members_as_percent_of_their_mean_size": 4.4}, "HSE06 against r²SCAN": {"on_each_member's_sign": {"agree": 24, "disagree": 0}, "on_each_pair's_order": {"agree": 252, "disagree": 0, "too_close_to_tell": 24}, "mean_difference": 0.00154, "mean_absolute_difference_as_percent_of_the_mean_size": 2.7, "mean_absolute_difference_in_changes_between_members_as_percent_of_their_mean_size": 5.3}}}, {"quantity": "the size of ¹¹⁵In's C_Q at a metal with a share of the trapped electrons at charge −1 (with two electrons trapped on metals), in MHz", "methods_and_checks": ["Plane-wave PAW DFT in VASP 6.6.1, with the potentials In_d, Ga_d_GW, Zn, O and H, at 450 eV, in a periodic amorphous cell of about 72 metal atoms, made self-consistent at the one k-point (¼, ¼, ¼). Each run begins with a rough one in PBEsol, which in a charged cell gives a BRMIX warning, as it starts from neutral atoms. Every run is a single point at a structure that r²SCAN relaxed in our DFT code, in a cell that a learned potential had quenched. A defect's structure is a minimum from a search about one site. It needn't be the lowest there, nor its charge the stable one. The cell has one defect for about 100 O, and a uniform background cancels any charge. Its O are matched to the perfect film's by the least movement, which also names any vacant site, and a distance from the defect is from the nearest of that site and its H. r²SCAN and LAK are meta-GGAs, and HSE06 is a screened hybrid. A quadrupole coupling, as NMR sees it, is C_Q = eQV_zz/h, where V_zz is the largest principal value in size of the electric field gradient at the nucleus, with the atoms at rest and no spin. η is that tensor's asymmetry, from 0 to 1, and near 1 the sign of C_Q means little. Q is 2.85783 for ²H, −25.58 for ¹⁷O, 772 for ¹¹⁵In, 107 for ⁷¹Ga and 122 for ⁶⁷Zn, in mb (Pyykkö, Mol. Phys. 116, 1328, 2018), the last good to 8%. The cores are frozen, so their polarisation is left out. The atoms described are any H, any hydroxyl's O, the nearest metal to any H on metal and, where electrons are trapped, the nearby metal or pair of metals whose spheres gain most s electrons in r²SCAN. Beside an H, those must also match the metals that hold the electrons in our DFT code. If that leaves no O or no metal, the most changed one is added, which is that within 4 Å whose 1s level the defect moves most, up or down. In, Ga and Zn count as bonded to O within 2.65, 2.35 and 2.5 Å, and to H within 2.45, 2.2 and 2.25, and H to O within 1.3. Against PySCF's r²SCAN with all electrons in 11 small molecules, the gradients at In, Ga and Zn were on average 10 to 12% too small with the usual potentials, and 2 to 4% with semicore ones, which free the next s and p shells. With either they were about 4% too small at O, and 3% too large at H. In four cells of amorphous InGaZnO₄, semicore potentials raised In's by 10%, Ga's by 9% and Zn's by 4%. No value here is corrected for that. In five defects' cells with the usual potentials, a cutoff of 600 eV or four k-points moved an element's in r²SCAN by under 1% on average. No larger cell was tried, and no second code has repeated a film. Against seven measured couplings of Zn, Ga and O in crystalline oxides and hydroxides, r²SCAN's median miss was 20%, which misses our bar of 15%, LAK's 20% and HSE06's 18%. r²SCAN's were 20 to 26% too small at three Ga, 43% at the one Zn, and up to 17% too large at three O. With semicore potentials, which we tried afterwards, its median miss was 18%. We found none at In or H, or in a film."], "members": [{"member": "cell 1, site 103, In 11 (3 O)", "note": "Its form is shallow in r²SCAN, and may ionise in a larger cell. Its form is of a sort that in HSE06 is almost never as stable as charge +1, except in Ga-rich films with no In.", "r²SCAN": 430.0, "LAK": 441.0, "HSE06": 461.0}, {"member": "cell 1, site 131, In 0 (5 O)", "note": "Its form is shallow in r²SCAN, and may ionise in a larger cell. Its form is of a sort that in HSE06 is almost never as stable as charge +1, except in Ga-rich films with no In.", "r²SCAN": 203.0, "LAK": 220.0, "HSE06": 220.0}, {"member": "cell 1, site 131, In 6 (4 O)", "note": "Its form is shallow in r²SCAN, and may ionise in a larger cell. Its form is of a sort that in HSE06 is almost never as stable as charge +1, except in Ga-rich films with no In.", "r²SCAN": 196.0, "LAK": 204.0, "HSE06": 212.0}, {"member": "cell 1, site 83, In 3 (4 O)", "note": "Its form is shallow in r²SCAN, and may ionise in a larger cell. Its form leaves a lasting rearrangement of the film. Its form is of a sort that in HSE06 is almost never as stable as charge +1, except in Ga-rich films with no In.", "r²SCAN": 279.0, "LAK": 290.0, "HSE06": 299.0}, {"member": "cell 2, site 110, In 0 (4 O)", "note": "Its form leaves a lasting rearrangement of the film. Its form lies over another that a wider search found at its site. Its form is of a sort that in HSE06 is almost never as stable as charge +1, except in Ga-rich films with no In.", "r²SCAN": 453.0, "LAK": 454.0, "HSE06": 474.0}, {"member": "cell 2, site 110, In 7 (4 O)", "note": "Its form leaves a lasting rearrangement of the film. Its form lies over another that a wider search found at its site. Its form is of a sort that in HSE06 is almost never as stable as charge +1, except in Ga-rich films with no In.", "r²SCAN": 165.0, "LAK": 172.0, "HSE06": 174.0}, {"member": "cell 2, site 119, In 0 (3 O)", "note": "Its form is shallow in r²SCAN, and may ionise in a larger cell. Its form is of a sort that in HSE06 is almost never as stable as charge +1, except in Ga-rich films with no In.", "r²SCAN": 303.0, "LAK": 312.0, "HSE06": 320.0}, {"member": "cell 3, site 113, In 7 (4 O)", "note": "Its form is shallow in r²SCAN, and may ionise in a larger cell. Its form is of a sort that in HSE06 is almost never as stable as charge +1, except in Ga-rich films with no In.", "r²SCAN": 232.0, "LAK": 247.0, "HSE06": 258.0}, {"member": "cell 3, site 128, In 9 (3 O)", "note": "Its form is shallow in r²SCAN, and may ionise in a larger cell. Its form is of a sort that in HSE06 is almost never as stable as charge +1, except in Ga-rich films with no In.", "r²SCAN": 469.0, "LAK": 485.0, "HSE06": 500.0}, {"member": "cell 3, site 145, from a search of the whole cell, In 7 (5 O)", "note": "Its form is shallow in r²SCAN, and may ionise in a larger cell. Its form is of a sort that in HSE06 is almost never as stable as charge +1, except in Ga-rich films with no In.", "r²SCAN": 353.0, "LAK": 369.0, "HSE06": 385.0}, {"member": "cell 3, site 145, from a search of the whole cell, In 9 (4 O)", "note": "Its form is shallow in r²SCAN, and may ionise in a larger cell. Its form is of a sort that in HSE06 is almost never as stable as charge +1, except in Ga-rich films with no In.", "r²SCAN": 184.0, "LAK": 191.0, "HSE06": 198.0}, {"member": "cell 3, site 83, In 9 (4 O)", "note": "Its form is shallow in r²SCAN, and may ionise in a larger cell. Its form is of a sort that in HSE06 is almost never as stable as charge +1, except in Ga-rich films with no In. Its form relaxes to another structure in HSE06.", "r²SCAN": 351.0, "LAK": 364.0, "HSE06": 383.0}, {"member": "cell 4, site 118, In 3 (3 O)", "note": "Its form is of a sort that in HSE06 is almost never as stable as charge +1, except in Ga-rich films with no In.", "r²SCAN": 198.0, "LAK": 208.0, "HSE06": 215.0}, {"member": "cell 4, site 118, In 6 (3 O)", "note": "Its form is of a sort that in HSE06 is almost never as stable as charge +1, except in Ga-rich films with no In.", "r²SCAN": 360.0, "LAK": 366.0, "HSE06": 384.0}, {"member": "cell 4, site 130, In 3 (3 O)", "note": "Its form leaves a lasting rearrangement of the film. Its form lies over another that a wider search found at its site. Its form is of a sort that in HSE06 is almost never as stable as charge +1, except in Ga-rich films with no In.", "r²SCAN": 270.0, "LAK": 275.0, "HSE06": 290.0}, {"member": "cell 4, site 130, In 6 (4 O)", "note": "Its form leaves a lasting rearrangement of the film. Its form lies over another that a wider search found at its site. Its form is of a sort that in HSE06 is almost never as stable as charge +1, except in Ga-rich films with no In.", "r²SCAN": 308.0, "LAK": 313.0, "HSE06": 326.0}, {"member": "cell 4, site 130, from a search of the whole cell, In 3 (3 O)", "note": "Its form leaves a lasting rearrangement of the film. Its form is of a sort that in HSE06 is almost never as stable as charge +1, except in Ga-rich films with no In.", "r²SCAN": 197.0, "LAK": 206.0, "HSE06": 212.0}, {"member": "cell 4, site 130, from a search of the whole cell, In 6 (3 O)", "note": "Its form leaves a lasting rearrangement of the film. Its form is of a sort that in HSE06 is almost never as stable as charge +1, except in Ga-rich films with no In.", "r²SCAN": 290.0, "LAK": 295.0, "HSE06": 309.0}, {"member": "cell 4, site 133, In 3 (3 O)", "note": "Its form leaves a lasting rearrangement of the film. Its form is of a sort that in HSE06 is almost never as stable as charge +1, except in Ga-rich films with no In.", "r²SCAN": 195.0, "LAK": 205.0, "HSE06": 210.0}, {"member": "cell 4, site 133, In 6 (3 O)", "note": "Its form leaves a lasting rearrangement of the film. Its form is of a sort that in HSE06 is almost never as stable as charge +1, except in Ga-rich films with no In.", "r²SCAN": 408.0, "LAK": 410.0, "HSE06": 433.0}, {"member": "cell 5, site 107, In 3 (4 O)", "note": "Its form leaves a lasting rearrangement of the film. Its form is of a sort that in HSE06 is almost never as stable as charge +1, except in Ga-rich films with no In.", "r²SCAN": 331.0, "LAK": 342.0, "HSE06": 351.0}, {"member": "cell 5, site 107, In 9 (3 O)", "note": "Its form leaves a lasting rearrangement of the film. Its form is of a sort that in HSE06 is almost never as stable as charge +1, except in Ga-rich films with no In.", "r²SCAN": 239.0, "LAK": 244.0, "HSE06": 256.0}, {"member": "cell 5, site 79, In 9 (3 O)", "note": "Its form lies over another that a wider search found at its site. Its form is of a sort that in HSE06 is almost never as stable as charge +1, except in Ga-rich films with no In.", "r²SCAN": 302.0, "LAK": 317.0, "HSE06": 324.0}, {"member": "cell 5, site 97, In 2 (4 O)", "note": "Its form leaves a lasting rearrangement of the film. Its form is of a sort that in HSE06 is almost never as stable as charge +1, except in Ga-rich films with no In.", "r²SCAN": 259.0, "LAK": 273.0, "HSE06": 280.0}, {"member": "cell 6, site 108, In 9 (2 O)", "note": "Its form is shallow in r²SCAN, and may ionise in a larger cell. Its form is of a sort that in HSE06 is almost never as stable as charge +1, except in Ga-rich films with no In.", "r²SCAN": 500.0, "LAK": 498.0, "HSE06": 525.0}, {"member": "cell 6, site 94, In 7 (5 O)", "note": "Its form is shallow in r²SCAN, and may ionise in a larger cell. Its form leaves a lasting rearrangement of the film. Its form is of a sort that in HSE06 is almost never as stable as charge +1, except in Ga-rich films with no In.", "r²SCAN": 246.0, "LAK": 264.0, "HSE06": 272.0}], "agreement": {"margin": 2.0, "all methods": {"on_each_member's_sign": {"agree": 26, "disagree": 0}, "on_each_pair's_order": {"agree": 312, "disagree": 3, "too_close_to_tell": 10}}, "LAK against r²SCAN": {"on_each_member's_sign": {"agree": 26, "disagree": 0}, "on_each_pair's_order": {"agree": 312, "disagree": 3, "too_close_to_tell": 10}, "mean_difference": 9.38, "mean_absolute_difference_as_percent_of_the_mean_size": 3.2, "mean_absolute_difference_in_changes_between_members_as_percent_of_their_mean_size": 5.5}, "HSE06 against r²SCAN": {"on_each_member's_sign": {"agree": 26, "disagree": 0}, "on_each_pair's_order": {"agree": 314, "disagree": 0, "too_close_to_tell": 11}, "mean_difference": 21.2, "mean_absolute_difference_as_percent_of_the_mean_size": 7.1, "mean_absolute_difference_in_changes_between_members_as_percent_of_their_mean_size": 6.3}}}, {"quantity": "the size of ¹¹⁵In's C_Q at the most changed metal within 4 Å at charge +1, in MHz", "methods_and_checks": ["Plane-wave PAW DFT in VASP 6.6.1, with the potentials In_d, Ga_d_GW, Zn, O and H, at 450 eV, in a periodic amorphous cell of about 72 metal atoms, made self-consistent at the one k-point (¼, ¼, ¼). Each run begins with a rough one in PBEsol, which in a charged cell gives a BRMIX warning, as it starts from neutral atoms. Every run is a single point at a structure that r²SCAN relaxed in our DFT code, in a cell that a learned potential had quenched. A defect's structure is a minimum from a search about one site. It needn't be the lowest there, nor its charge the stable one. The cell has one defect for about 100 O, and a uniform background cancels any charge. Its O are matched to the perfect film's by the least movement, which also names any vacant site, and a distance from the defect is from the nearest of that site and its H. r²SCAN and LAK are meta-GGAs, and HSE06 is a screened hybrid. A quadrupole coupling, as NMR sees it, is C_Q = eQV_zz/h, where V_zz is the largest principal value in size of the electric field gradient at the nucleus, with the atoms at rest and no spin. η is that tensor's asymmetry, from 0 to 1, and near 1 the sign of C_Q means little. Q is 2.85783 for ²H, −25.58 for ¹⁷O, 772 for ¹¹⁵In, 107 for ⁷¹Ga and 122 for ⁶⁷Zn, in mb (Pyykkö, Mol. Phys. 116, 1328, 2018), the last good to 8%. The cores are frozen, so their polarisation is left out. The atoms described are any H, any hydroxyl's O, the nearest metal to any H on metal and, where electrons are trapped, the nearby metal or pair of metals whose spheres gain most s electrons in r²SCAN. Beside an H, those must also match the metals that hold the electrons in our DFT code. If that leaves no O or no metal, the most changed one is added, which is that within 4 Å whose 1s level the defect moves most, up or down. In, Ga and Zn count as bonded to O within 2.65, 2.35 and 2.5 Å, and to H within 2.45, 2.2 and 2.25, and H to O within 1.3. Against PySCF's r²SCAN with all electrons in 11 small molecules, the gradients at In, Ga and Zn were on average 10 to 12% too small with the usual potentials, and 2 to 4% with semicore ones, which free the next s and p shells. With either they were about 4% too small at O, and 3% too large at H. In four cells of amorphous InGaZnO₄, semicore potentials raised In's by 10%, Ga's by 9% and Zn's by 4%. No value here is corrected for that. In five defects' cells with the usual potentials, a cutoff of 600 eV or four k-points moved an element's in r²SCAN by under 1% on average. No larger cell was tried, and no second code has repeated a film. Against seven measured couplings of Zn, Ga and O in crystalline oxides and hydroxides, r²SCAN's median miss was 20%, which misses our bar of 15%, LAK's 20% and HSE06's 18%. r²SCAN's were 20 to 26% too small at three Ga, 43% at the one Zn, and up to 17% too large at three O. With semicore potentials, which we tried afterwards, its median miss was 18%. We found none at In or H, or in a film."], "members": [{"member": "cell 1, site 103, In 4 (5 O)", "note": "Its form leaves a lasting rearrangement of the film.", "r²SCAN": 218.0, "LAK": 216.0, "HSE06": 228.0}, {"member": "cell 2, site 119, In 0 (6 O)", "note": "Its form leaves a lasting rearrangement of the film.", "r²SCAN": 233.0, "LAK": 230.0, "HSE06": 247.0}, {"member": "cell 2, site 98, In 6 (6 O)", "note": "Its form leaves a lasting rearrangement of the film.", "r²SCAN": 282.0, "LAK": 279.0, "HSE06": 294.0}, {"member": "cell 3, site 113, In 10 (5 O)", "note": "Its form leaves a lasting rearrangement of the film.", "r²SCAN": 361.0, "LAK": 358.0, "HSE06": 379.0}, {"member": "cell 6, site 118, from a later search, In 7 (5 O)", "note": "Its form leaves a lasting rearrangement of the film.", "r²SCAN": 276.0, "LAK": 274.0, "HSE06": 289.0}], "agreement": {"margin": 2.0, "all methods": {"on_each_member's_sign": {"agree": 5, "disagree": 0}, "on_each_pair's_order": {"agree": 10, "disagree": 0}}, "LAK against r²SCAN": {"on_each_member's_sign": {"agree": 5, "disagree": 0}, "on_each_pair's_order": {"agree": 10, "disagree": 0}, "mean_difference": -2.6, "mean_absolute_difference_as_percent_of_the_mean_size": 0.9, "mean_absolute_difference_in_changes_between_members_as_percent_of_their_mean_size": 0.9}, "HSE06 against r²SCAN": {"on_each_member's_sign": {"agree": 5, "disagree": 0}, "on_each_pair's_order": {"agree": 10, "disagree": 0}, "mean_difference": 13.4, "mean_absolute_difference_as_percent_of_the_mean_size": 4.9, "mean_absolute_difference_in_changes_between_members_as_percent_of_their_mean_size": 5.4}}}, {"quantity": "the size of ¹⁷O's C_Q at the most changed O within 4 Å at charge −1, in MHz", "methods_and_checks": ["Plane-wave PAW DFT in VASP 6.6.1, with the potentials In_d, Ga_d_GW, Zn, O and H, at 450 eV, in a periodic amorphous cell of about 72 metal atoms, made self-consistent at the one k-point (¼, ¼, ¼). Each run begins with a rough one in PBEsol, which in a charged cell gives a BRMIX warning, as it starts from neutral atoms. Every run is a single point at a structure that r²SCAN relaxed in our DFT code, in a cell that a learned potential had quenched. A defect's structure is a minimum from a search about one site. It needn't be the lowest there, nor its charge the stable one. The cell has one defect for about 100 O, and a uniform background cancels any charge. Its O are matched to the perfect film's by the least movement, which also names any vacant site, and a distance from the defect is from the nearest of that site and its H. r²SCAN and LAK are meta-GGAs, and HSE06 is a screened hybrid. A quadrupole coupling, as NMR sees it, is C_Q = eQV_zz/h, where V_zz is the largest principal value in size of the electric field gradient at the nucleus, with the atoms at rest and no spin. η is that tensor's asymmetry, from 0 to 1, and near 1 the sign of C_Q means little. Q is 2.85783 for ²H, −25.58 for ¹⁷O, 772 for ¹¹⁵In, 107 for ⁷¹Ga and 122 for ⁶⁷Zn, in mb (Pyykkö, Mol. Phys. 116, 1328, 2018), the last good to 8%. The cores are frozen, so their polarisation is left out. The atoms described are any H, any hydroxyl's O, the nearest metal to any H on metal and, where electrons are trapped, the nearby metal or pair of metals whose spheres gain most s electrons in r²SCAN. Beside an H, those must also match the metals that hold the electrons in our DFT code. If that leaves no O or no metal, the most changed one is added, which is that within 4 Å whose 1s level the defect moves most, up or down. In, Ga and Zn count as bonded to O within 2.65, 2.35 and 2.5 Å, and to H within 2.45, 2.2 and 2.25, and H to O within 1.3. Against PySCF's r²SCAN with all electrons in 11 small molecules, the gradients at In, Ga and Zn were on average 10 to 12% too small with the usual potentials, and 2 to 4% with semicore ones, which free the next s and p shells. With either they were about 4% too small at O, and 3% too large at H. In four cells of amorphous InGaZnO₄, semicore potentials raised In's by 10%, Ga's by 9% and Zn's by 4%. No value here is corrected for that. In five defects' cells with the usual potentials, a cutoff of 600 eV or four k-points moved an element's in r²SCAN by under 1% on average. No larger cell was tried, and no second code has repeated a film. Against seven measured couplings of Zn, Ga and O in crystalline oxides and hydroxides, r²SCAN's median miss was 20%, which misses our bar of 15%, LAK's 20% and HSE06's 18%. r²SCAN's were 20 to 26% too small at three Ga, 43% at the one Zn, and up to 17% too large at three O. With semicore potentials, which we tried afterwards, its median miss was 18%. We found none at In or H, or in a film."], "members": [{"member": "cell 1, site 103, O 103 (InZn2)", "note": "Its form is of a sort that usually isn't the lowest at this charge.", "r²SCAN": 2.49, "LAK": 2.36, "HSE06": 2.61}, {"member": "cell 1, site 131, O 108 (Zn3)", "note": "Its form is of a sort that usually isn't the lowest at this charge.", "r²SCAN": 4.32, "LAK": 4.11, "HSE06": 4.41}, {"member": "cell 1, site 80, O 140 (In2Zn)", "note": "Its form leaves a lasting rearrangement of the film. Its form is of a sort that usually isn't the lowest at this charge.", "r²SCAN": 3.84, "LAK": 3.5, "HSE06": 4.09}, {"member": "cell 1, site 83, O 117 (InZn3)", "note": "Its form is of a sort that usually isn't the lowest at this charge.", "r²SCAN": 3.86, "LAK": 3.59, "HSE06": 3.99}, {"member": "cell 2, site 110, O 102 (InGaZn)", "note": "Its form leaves a lasting rearrangement of the film. Its form is of a sort that usually isn't the lowest at this charge.", "r²SCAN": 4.67, "LAK": 4.4, "HSE06": 4.82}, {"member": "cell 2, site 119, O 103 (In2Zn2)", "note": "Its form leaves a lasting rearrangement of the film. Its form is of a sort that usually isn't the lowest at this charge.", "r²SCAN": 2.69, "LAK": 2.45, "HSE06": 2.85}, {"member": "cell 2, site 146, O 123 (InGaZn2)", "note": "Its form leaves a lasting rearrangement of the film. Its form is of a sort that usually isn't the lowest at this charge.", "r²SCAN": 2.21, "LAK": 2.11, "HSE06": 2.29}, {"member": "cell 2, site 98, O 86 (InZn2)", "note": "Its form is of a sort that usually isn't the lowest at this charge.", "r²SCAN": 4.61, "LAK": 4.32, "HSE06": 4.8}, {"member": "cell 3, site 113, O 113 (GaZn3)", "note": "Its form is of a sort that usually isn't the lowest at this charge.", "r²SCAN": 3.77, "LAK": 3.64, "HSE06": 3.89}, {"member": "cell 3, site 128, O 101 (InZn3)", "note": "Its form is of a sort that usually isn't the lowest at this charge.", "r²SCAN": 3.44, "LAK": 3.29, "HSE06": 3.54}, {"member": "cell 3, site 145, O 72 (InZn3)", "note": "Its form is of a sort that usually isn't the lowest at this charge.", "r²SCAN": 2.7, "LAK": 2.61, "HSE06": 2.76}, {"member": "cell 3, site 83, O 123 (InZn2)", "note": "Its form is of a sort that usually isn't the lowest at this charge.", "r²SCAN": 4.32, "LAK": 4.02, "HSE06": 4.48}, {"member": "cell 4, site 118, O 90 (InGaZn)", "note": "Its form is of a sort that usually isn't the lowest at this charge.", "r²SCAN": 3.96, "LAK": 3.83, "HSE06": 4.08}, {"member": "cell 4, site 125, O 94 (GaZn2)", "note": "Its form is of a sort that usually isn't the lowest at this charge.", "r²SCAN": 4.75, "LAK": 4.51, "HSE06": 4.86}, {"member": "cell 4, site 130, O 92 (Ga2Zn)", "note": "Its form leaves a lasting rearrangement of the film. Its form is of a sort that usually isn't the lowest at this charge.", "r²SCAN": 4.68, "LAK": 4.42, "HSE06": 4.89}, {"member": "cell 4, site 133, O 124 (GaZn3)", "note": "Its form is of a sort that usually isn't the lowest at this charge.", "r²SCAN": 0.94, "LAK": 0.9, "HSE06": 0.96}, {"member": "cell 5, site 107, O 125 (InZn3)", "note": "Its form is of a sort that usually isn't the lowest at this charge.", "r²SCAN": 1.88, "LAK": 1.78, "HSE06": 1.88}, {"member": "cell 5, site 79, O 79 (Zn4)", "note": "Its form is of a sort that usually isn't the lowest at this charge.", "r²SCAN": 2.72, "LAK": 2.67, "HSE06": 2.75}, {"member": "cell 5, site 97, O 80 (GaZn3)", "note": "Its form is of a sort that usually isn't the lowest at this charge.", "r²SCAN": 2.99, "LAK": 2.83, "HSE06": 3.13}, {"member": "cell 5, site 98, O 94 (InZn3)", "note": "Its form is of a sort that usually isn't the lowest at this charge.", "r²SCAN": 2.52, "LAK": 2.45, "HSE06": 2.58}, {"member": "cell 6, site 102, O 143 (InGa2Zn)", "note": "Its form is of a sort that usually isn't the lowest at this charge.", "r²SCAN": 2.91, "LAK": 2.8, "HSE06": 3.04}, {"member": "cell 6, site 108, O 101 (InGaZn)", "note": "Its form leaves a lasting rearrangement of the film. Its form is of a sort that usually isn't the lowest at this charge.", "r²SCAN": 4.9, "LAK": 4.57, "HSE06": 5.08}, {"member": "cell 6, site 118, O 118 (In2Zn2)", "note": "Its form is of a sort that usually isn't the lowest at this charge.", "r²SCAN": 1.82, "LAK": 1.7, "HSE06": 1.92}, {"member": "cell 6, site 94, O 146 (InGa2)", "note": "Its form leaves a lasting rearrangement of the film. Its form is of a sort that usually isn't the lowest at this charge.", "r²SCAN": 4.11, "LAK": 3.91, "HSE06": 4.22}], "agreement": {"margin": 0.02, "all methods": {"on_each_member's_sign": {"agree": 24, "disagree": 0}, "on_each_pair's_order": {"agree": 262, "disagree": 9, "too_close_to_tell": 5}}, "LAK against r²SCAN": {"on_each_member's_sign": {"agree": 24, "disagree": 0}, "on_each_pair's_order": {"agree": 268, "disagree": 2, "too_close_to_tell": 6}, "mean_difference": -0.18, "mean_absolute_difference_as_percent_of_the_mean_size": 5.3, "mean_absolute_difference_in_changes_between_members_as_percent_of_their_mean_size": 8.4}, "HSE06 against r²SCAN": {"on_each_member's_sign": {"agree": 24, "disagree": 0}, "on_each_pair's_order": {"agree": 265, "disagree": 4, "too_close_to_tell": 7}, "mean_difference": 0.117, "mean_absolute_difference_as_percent_of_the_mean_size": 3.5, "mean_absolute_difference_in_changes_between_members_as_percent_of_their_mean_size": 5.4}}}, {"quantity": "the size of ¹⁷O's C_Q at a hydroxyl's O at charge +1, in MHz", "methods_and_checks": ["Plane-wave PAW DFT in VASP 6.6.1, with the potentials In_d, Ga_d_GW, Zn, O and H, at 450 eV, in a periodic amorphous cell of about 72 metal atoms, made self-consistent at the one k-point (¼, ¼, ¼). Each run begins with a rough one in PBEsol, which in a charged cell gives a BRMIX warning, as it starts from neutral atoms. Every run is a single point at a structure that r²SCAN relaxed in our DFT code, in a cell that a learned potential had quenched. A defect's structure is a minimum from a search about one site. It needn't be the lowest there, nor its charge the stable one. The cell has one defect for about 100 O, and a uniform background cancels any charge. Its O are matched to the perfect film's by the least movement, which also names any vacant site, and a distance from the defect is from the nearest of that site and its H. r²SCAN and LAK are meta-GGAs, and HSE06 is a screened hybrid. A quadrupole coupling, as NMR sees it, is C_Q = eQV_zz/h, where V_zz is the largest principal value in size of the electric field gradient at the nucleus, with the atoms at rest and no spin. η is that tensor's asymmetry, from 0 to 1, and near 1 the sign of C_Q means little. Q is 2.85783 for ²H, −25.58 for ¹⁷O, 772 for ¹¹⁵In, 107 for ⁷¹Ga and 122 for ⁶⁷Zn, in mb (Pyykkö, Mol. Phys. 116, 1328, 2018), the last good to 8%. The cores are frozen, so their polarisation is left out. The atoms described are any H, any hydroxyl's O, the nearest metal to any H on metal and, where electrons are trapped, the nearby metal or pair of metals whose spheres gain most s electrons in r²SCAN. Beside an H, those must also match the metals that hold the electrons in our DFT code. If that leaves no O or no metal, the most changed one is added, which is that within 4 Å whose 1s level the defect moves most, up or down. In, Ga and Zn count as bonded to O within 2.65, 2.35 and 2.5 Å, and to H within 2.45, 2.2 and 2.25, and H to O within 1.3. Against PySCF's r²SCAN with all electrons in 11 small molecules, the gradients at In, Ga and Zn were on average 10 to 12% too small with the usual potentials, and 2 to 4% with semicore ones, which free the next s and p shells. With either they were about 4% too small at O, and 3% too large at H. In four cells of amorphous InGaZnO₄, semicore potentials raised In's by 10%, Ga's by 9% and Zn's by 4%. No value here is corrected for that. In five defects' cells with the usual potentials, a cutoff of 600 eV or four k-points moved an element's in r²SCAN by under 1% on average. No larger cell was tried, and no second code has repeated a film. Against seven measured couplings of Zn, Ga and O in crystalline oxides and hydroxides, r²SCAN's median miss was 20%, which misses our bar of 15%, LAK's 20% and HSE06's 18%. r²SCAN's were 20 to 26% too small at three Ga, 43% at the one Zn, and up to 17% too large at three O. With semicore potentials, which we tried afterwards, its median miss was 18%. We found none at In or H, or in a film."], "members": [{"member": "cell 1, site 103, O 119 (InZn2)", "note": "Its form leaves a lasting rearrangement of the film.", "r²SCAN": 3.99, "LAK": 4.11, "HSE06": 4.06}, {"member": "cell 1, site 131, O 97 (InZn2)", "r²SCAN": 4.72, "LAK": 5.04, "HSE06": 4.77}, {"member": "cell 1, site 80, O 79 (GaZn)", "r²SCAN": 7.27, "LAK": 7.55, "HSE06": 7.29}, {"member": "cell 1, site 83, O 111 (GaZn2)", "note": "Its form leaves a lasting rearrangement of the film.", "r²SCAN": 4.49, "LAK": 4.71, "HSE06": 4.55}, {"member": "cell 2, site 110, O 116 (Zn3)", "note": "Its form leaves a lasting rearrangement of the film.", "r²SCAN": 5.44, "LAK": 5.73, "HSE06": 5.49}, {"member": "cell 2, site 119, O 119 (In2Zn)", "note": "Its form leaves a lasting rearrangement of the film.", "r²SCAN": 5.63, "LAK": 5.98, "HSE06": 5.62}, {"member": "cell 2, site 146, O 135 (InZn)", "r²SCAN": 3.76, "LAK": 3.75, "HSE06": 3.93}, {"member": "cell 2, site 98, O 74 (GaZn2)", "note": "Its form leaves a lasting rearrangement of the film.", "r²SCAN": 6.16, "LAK": 6.37, "HSE06": 6.23}, {"member": "cell 3, site 113, O 122 (InZn2)", "note": "Its form leaves a lasting rearrangement of the film.", "r²SCAN": 4.43, "LAK": 4.63, "HSE06": 4.57}, {"member": "cell 3, site 128, O 101 (InZn)", "note": "Its form leaves a lasting rearrangement of the film.", "r²SCAN": 4.87, "LAK": 5.14, "HSE06": 4.93}, {"member": "cell 3, site 145, O 154 (Zn3)", "r²SCAN": 4.81, "LAK": 5.14, "HSE06": 4.89}, {"member": "cell 4, site 118, O 77 (InZn2)", "r²SCAN": 5.17, "LAK": 5.55, "HSE06": 5.19}, {"member": "cell 4, site 125, O 95 (GaZn2)", "r²SCAN": 4.42, "LAK": 4.68, "HSE06": 4.48}, {"member": "cell 4, site 130, O 84 (GaZn)", "r²SCAN": 5.5, "LAK": 5.67, "HSE06": 5.59}, {"member": "cell 4, site 133, O 99 (Zn3)", "r²SCAN": 4.52, "LAK": 4.79, "HSE06": 4.59}, {"member": "cell 5, site 107, O 141 (Zn3)", "r²SCAN": 5.67, "LAK": 5.91, "HSE06": 5.74}, {"member": "cell 5, site 79, O 142 (InGaZn)", "r²SCAN": 4.96, "LAK": 5.23, "HSE06": 5.05}, {"member": "cell 5, site 97, O 122 (Zn3)", "r²SCAN": 6.07, "LAK": 6.39, "HSE06": 6.14}, {"member": "cell 6, site 102, O 114 (InGaZn)", "note": "Its form leaves a lasting rearrangement of the film.", "r²SCAN": 4.0, "LAK": 4.31, "HSE06": 4.03}, {"member": "cell 6, site 108, O 152 (GaZn2)", "note": "Its form leaves a lasting rearrangement of the film.", "r²SCAN": 4.99, "LAK": 5.05, "HSE06": 5.1}, {"member": "cell 6, site 118, O 144 (InZn2)", "note": "Its form leaves a lasting rearrangement of the film. Its form lies over another that a wider search found at its site.", "r²SCAN": 4.82, "LAK": 5.19, "HSE06": 4.8}, {"member": "cell 6, site 118, from a later search, O 149 (InZn2)", "note": "Its form leaves a lasting rearrangement of the film.", "r²SCAN": 4.59, "LAK": 4.91, "HSE06": 4.62}, {"member": "cell 6, site 94, O 94 (Ga2)", "note": "Its form leaves a lasting rearrangement of the film.", "r²SCAN": 7.39, "LAK": 7.35, "HSE06": 7.51}], "agreement": {"margin": 0.02, "all methods": {"on_each_member's_sign": {"agree": 23, "disagree": 0}, "on_each_pair's_order": {"agree": 237, "disagree": 11, "too_close_to_tell": 5}}, "LAK against r²SCAN": {"on_each_member's_sign": {"agree": 23, "disagree": 0}, "on_each_pair's_order": {"agree": 239, "disagree": 8, "too_close_to_tell": 6}, "mean_difference": 0.24, "mean_absolute_difference_as_percent_of_the_mean_size": 4.8, "mean_absolute_difference_in_changes_between_members_as_percent_of_their_mean_size": 11.9}, "HSE06 against r²SCAN": {"on_each_member's_sign": {"agree": 23, "disagree": 0}, "on_each_pair's_order": {"agree": 248, "disagree": 0, "too_close_to_tell": 5}, "mean_difference": 0.0652, "mean_absolute_difference_as_percent_of_the_mean_size": 1.3, "mean_absolute_difference_in_changes_between_members_as_percent_of_their_mean_size": 4.8}}}, {"quantity": "the size of ¹⁷O's C_Q at a hydroxyl's O at charge −1 (with two electrons trapped on metals), in MHz", "methods_and_checks": ["Plane-wave PAW DFT in VASP 6.6.1, with the potentials In_d, Ga_d_GW, Zn, O and H, at 450 eV, in a periodic amorphous cell of about 72 metal atoms, made self-consistent at the one k-point (¼, ¼, ¼). Each run begins with a rough one in PBEsol, which in a charged cell gives a BRMIX warning, as it starts from neutral atoms. Every run is a single point at a structure that r²SCAN relaxed in our DFT code, in a cell that a learned potential had quenched. A defect's structure is a minimum from a search about one site. It needn't be the lowest there, nor its charge the stable one. The cell has one defect for about 100 O, and a uniform background cancels any charge. Its O are matched to the perfect film's by the least movement, which also names any vacant site, and a distance from the defect is from the nearest of that site and its H. r²SCAN and LAK are meta-GGAs, and HSE06 is a screened hybrid. A quadrupole coupling, as NMR sees it, is C_Q = eQV_zz/h, where V_zz is the largest principal value in size of the electric field gradient at the nucleus, with the atoms at rest and no spin. η is that tensor's asymmetry, from 0 to 1, and near 1 the sign of C_Q means little. Q is 2.85783 for ²H, −25.58 for ¹⁷O, 772 for ¹¹⁵In, 107 for ⁷¹Ga and 122 for ⁶⁷Zn, in mb (Pyykkö, Mol. Phys. 116, 1328, 2018), the last good to 8%. The cores are frozen, so their polarisation is left out. The atoms described are any H, any hydroxyl's O, the nearest metal to any H on metal and, where electrons are trapped, the nearby metal or pair of metals whose spheres gain most s electrons in r²SCAN. Beside an H, those must also match the metals that hold the electrons in our DFT code. If that leaves no O or no metal, the most changed one is added, which is that within 4 Å whose 1s level the defect moves most, up or down. In, Ga and Zn count as bonded to O within 2.65, 2.35 and 2.5 Å, and to H within 2.45, 2.2 and 2.25, and H to O within 1.3. Against PySCF's r²SCAN with all electrons in 11 small molecules, the gradients at In, Ga and Zn were on average 10 to 12% too small with the usual potentials, and 2 to 4% with semicore ones, which free the next s and p shells. With either they were about 4% too small at O, and 3% too large at H. In four cells of amorphous InGaZnO₄, semicore potentials raised In's by 10%, Ga's by 9% and Zn's by 4%. No value here is corrected for that. In five defects' cells with the usual potentials, a cutoff of 600 eV or four k-points moved an element's in r²SCAN by under 1% on average. No larger cell was tried, and no second code has repeated a film. Against seven measured couplings of Zn, Ga and O in crystalline oxides and hydroxides, r²SCAN's median miss was 20%, which misses our bar of 15%, LAK's 20% and HSE06's 18%. r²SCAN's were 20 to 26% too small at three Ga, 43% at the one Zn, and up to 17% too large at three O. With semicore potentials, which we tried afterwards, its median miss was 18%. We found none at In or H, or in a film."], "members": [{"member": "cell 1, site 103, O 123 (In2Zn)", "note": "Its form is shallow in r²SCAN, and may ionise in a larger cell. Its form is of a sort that in HSE06 is almost never as stable as charge +1, except in Ga-rich films with no In.", "r²SCAN": 5.63, "LAK": 5.87, "HSE06": 5.69}, {"member": "cell 1, site 131, O 113 (In2Zn2)", "note": "Its form is shallow in r²SCAN, and may ionise in a larger cell. Its form is of a sort that in HSE06 is almost never as stable as charge +1, except in Ga-rich films with no In.", "r²SCAN": 4.58, "LAK": 4.94, "HSE06": 4.59}, {"member": "cell 1, site 80, O 134 (In2Zn)", "note": "Its form is shallow in r²SCAN, and may ionise in a larger cell. Its form is of a sort that in HSE06 is almost never as stable as charge +1, except in Ga-rich films with no In.", "r²SCAN": 6.34, "LAK": 6.74, "HSE06": 6.34}, {"member": "cell 1, site 83, O 117 (GaZn2)", "note": "Its form is shallow in r²SCAN, and may ionise in a larger cell. Its form leaves a lasting rearrangement of the film. Its form is of a sort that in HSE06 is almost never as stable as charge +1, except in Ga-rich films with no In.", "r²SCAN": 5.26, "LAK": 5.55, "HSE06": 5.34}, {"member": "cell 2, site 110, O 103 (InZn2)", "note": "Its form leaves a lasting rearrangement of the film. Its form lies over another that a wider search found at its site. Its form is of a sort that in HSE06 is almost never as stable as charge +1, except in Ga-rich films with no In.", "r²SCAN": 4.69, "LAK": 4.68, "HSE06": 4.84}, {"member": "cell 2, site 110, from a search of the whole cell, O 83 (Zn3)", "note": "Its form is shallow in r²SCAN, and may ionise in a larger cell. Its form leaves a lasting rearrangement of the film. Its form is of a sort that in HSE06 is almost never as stable as charge +1, except in Ga-rich films with no In.", "r²SCAN": 3.78, "LAK": 3.91, "HSE06": 3.86}, {"member": "cell 2, site 119, O 119 (InZn)", "note": "Its form is shallow in r²SCAN, and may ionise in a larger cell. Its form is of a sort that in HSE06 is almost never as stable as charge +1, except in Ga-rich films with no In.", "r²SCAN": 6.16, "LAK": 6.41, "HSE06": 6.16}, {"member": "cell 2, site 146, O 135 (In3)", "note": "Its form is shallow in r²SCAN, and may ionise in a larger cell. Its form leaves a lasting rearrangement of the film. Its form is of a sort that in HSE06 is almost never as stable as charge +1, except in Ga-rich films with no In.", "r²SCAN": 3.46, "LAK": 3.79, "HSE06": 3.43}, {"member": "cell 2, site 98, O 86 (InZn2)", "note": "Its form is shallow in r²SCAN, and may ionise in a larger cell. Its form leaves a lasting rearrangement of the film. Its form is of a sort that in HSE06 is almost never as stable as charge +1, except in Ga-rich films with no In.", "r²SCAN": 5.82, "LAK": 6.21, "HSE06": 5.84}, {"member": "cell 3, site 113, O 108 (GaZn2)", "note": "Its form is shallow in r²SCAN, and may ionise in a larger cell. Its form is of a sort that in HSE06 is almost never as stable as charge +1, except in Ga-rich films with no In.", "r²SCAN": 5.37, "LAK": 5.63, "HSE06": 5.47}, {"member": "cell 3, site 128, O 118 (InZn2)", "note": "Its form is shallow in r²SCAN, and may ionise in a larger cell. Its form is of a sort that in HSE06 is almost never as stable as charge +1, except in Ga-rich films with no In.", "r²SCAN": 5.52, "LAK": 5.79, "HSE06": 5.58}, {"member": "cell 3, site 145, O 154 (Zn3)", "note": "Its form lies over another that a wider search found at its site. Its form is of a sort that in HSE06 is almost never as stable as charge +1, except in Ga-rich films with no In.", "r²SCAN": 3.96, "LAK": 4.29, "HSE06": 4.02}, {"member": "cell 3, site 145, from a search of the whole cell, O 154 (Zn3)", "note": "Its form is shallow in r²SCAN, and may ionise in a larger cell. Its form is of a sort that in HSE06 is almost never as stable as charge +1, except in Ga-rich films with no In.", "r²SCAN": 4.94, "LAK": 5.26, "HSE06": 5.01}, {"member": "cell 3, site 83, O 101 (InZn2)", "note": "Its form is shallow in r²SCAN, and may ionise in a larger cell. Its form is of a sort that in HSE06 is almost never as stable as charge +1, except in Ga-rich films with no In. Its form relaxes to another structure in HSE06.", "r²SCAN": 4.92, "LAK": 5.29, "HSE06": 5.13}, {"member": "cell 4, site 118, O 127 (Zn2)", "note": "Its form is of a sort that in HSE06 is almost never as stable as charge +1, except in Ga-rich films with no In.", "r²SCAN": 6.74, "LAK": 6.74, "HSE06": 6.84}, {"member": "cell 4, site 125, O 94 (Zn2)", "note": "Its form is shallow in r²SCAN, and may ionise in a larger cell. Its form is of a sort that in HSE06 is almost never as stable as charge +1, except in Ga-rich films with no In.", "r²SCAN": 5.63, "LAK": 5.89, "HSE06": 5.67}, {"member": "cell 4, site 130, O 84 (InGaZn)", "note": "Its form leaves a lasting rearrangement of the film. Its form lies over another that a wider search found at its site. Its form is of a sort that in HSE06 is almost never as stable as charge +1, except in Ga-rich films with no In.", "r²SCAN": 6.23, "LAK": 6.39, "HSE06": 6.27}, {"member": "cell 4, site 130, from a search of the whole cell, O 127 (Zn3)", "note": "Its form leaves a lasting rearrangement of the film. Its form is of a sort that in HSE06 is almost never as stable as charge +1, except in Ga-rich films with no In.", "r²SCAN": 7.34, "LAK": 7.65, "HSE06": 7.38}, {"member": "cell 4, site 133, O 127 (InZn)", "note": "Its form leaves a lasting rearrangement of the film. Its form is of a sort that in HSE06 is almost never as stable as charge +1, except in Ga-rich films with no In.", "r²SCAN": 4.9, "LAK": 4.67, "HSE06": 5.11}, {"member": "cell 5, site 107, O 117 (InZn)", "note": "Its form leaves a lasting rearrangement of the film. Its form is of a sort that in HSE06 is almost never as stable as charge +1, except in Ga-rich films with no In.", "r²SCAN": 7.3, "LAK": 7.6, "HSE06": 7.3}, {"member": "cell 5, site 79, O 109 (Zn3)", "note": "Its form lies over another that a wider search found at its site. Its form is of a sort that in HSE06 is almost never as stable as charge +1, except in Ga-rich films with no In.", "r²SCAN": 7.74, "LAK": 8.04, "HSE06": 7.75}, {"member": "cell 5, site 97, O 122 (Zn3)", "note": "Its form leaves a lasting rearrangement of the film. Its form is of a sort that in HSE06 is almost never as stable as charge +1, except in Ga-rich films with no In.", "r²SCAN": 3.67, "LAK": 3.94, "HSE06": 3.8}, {"member": "cell 6, site 102, O 130 (Zn3)", "note": "Its form leaves a lasting rearrangement of the film. Its form is of a sort that in HSE06 is almost never as stable as charge +1, except in Ga-rich films with no In.", "r²SCAN": 2.62, "LAK": 2.9, "HSE06": 2.72}, {"member": "cell 6, site 108, O 101 (GaZn2)", "note": "Its form is shallow in r²SCAN, and may ionise in a larger cell. Its form is of a sort that in HSE06 is almost never as stable as charge +1, except in Ga-rich films with no In.", "r²SCAN": 5.1, "LAK": 5.28, "HSE06": 5.18}, {"member": "cell 6, site 118, O 145 (GaZn2)", "note": "Its form is shallow in r²SCAN, and may ionise in a larger cell. Its form leaves a lasting rearrangement of the film. Its form is of a sort that in HSE06 is almost never as stable as charge +1, except in Ga-rich films with no In. Its form relaxes to another structure in HSE06.", "r²SCAN": 5.06, "LAK": 5.16, "HSE06": 5.24}, {"member": "cell 6, site 94, O 154 (GaZn2)", "note": "Its form is shallow in r²SCAN, and may ionise in a larger cell. Its form leaves a lasting rearrangement of the film. Its form is of a sort that in HSE06 is almost never as stable as charge +1, except in Ga-rich films with no In.", "r²SCAN": 5.39, "LAK": 5.34, "HSE06": 5.55}], "agreement": {"margin": 0.02, "all methods": {"on_each_member's_sign": {"agree": 26, "disagree": 0}, "on_each_pair's_order": {"agree": 308, "disagree": 9, "too_close_to_tell": 8}}, "LAK against r²SCAN": {"on_each_member's_sign": {"agree": 26, "disagree": 0}, "on_each_pair's_order": {"agree": 310, "disagree": 6, "too_close_to_tell": 9}, "mean_difference": 0.223, "mean_absolute_difference_as_percent_of_the_mean_size": 4.6, "mean_absolute_difference_in_changes_between_members_as_percent_of_their_mean_size": 11.4}, "HSE06 against r²SCAN": {"on_each_member's_sign": {"agree": 26, "disagree": 0}, "on_each_pair's_order": {"agree": 319, "disagree": 2, "too_close_to_tell": 4}, "mean_difference": 0.0754, "mean_absolute_difference_as_percent_of_the_mean_size": 1.5, "mean_absolute_difference_in_changes_between_members_as_percent_of_their_mean_size": 5.3}}}, {"quantity": "the size of ⁶⁷Zn's C_Q at the nearest metal to an H on metal at charge −1, in MHz", "methods_and_checks": ["Plane-wave PAW DFT in VASP 6.6.1, with the potentials In_d, Ga_d_GW, Zn, O and H, at 450 eV, in a periodic amorphous cell of about 72 metal atoms, made self-consistent at the one k-point (¼, ¼, ¼). Each run begins with a rough one in PBEsol, which in a charged cell gives a BRMIX warning, as it starts from neutral atoms. Every run is a single point at a structure that r²SCAN relaxed in our DFT code, in a cell that a learned potential had quenched. A defect's structure is a minimum from a search about one site. It needn't be the lowest there, nor its charge the stable one. The cell has one defect for about 100 O, and a uniform background cancels any charge. Its O are matched to the perfect film's by the least movement, which also names any vacant site, and a distance from the defect is from the nearest of that site and its H. r²SCAN and LAK are meta-GGAs, and HSE06 is a screened hybrid. A quadrupole coupling, as NMR sees it, is C_Q = eQV_zz/h, where V_zz is the largest principal value in size of the electric field gradient at the nucleus, with the atoms at rest and no spin. η is that tensor's asymmetry, from 0 to 1, and near 1 the sign of C_Q means little. Q is 2.85783 for ²H, −25.58 for ¹⁷O, 772 for ¹¹⁵In, 107 for ⁷¹Ga and 122 for ⁶⁷Zn, in mb (Pyykkö, Mol. Phys. 116, 1328, 2018), the last good to 8%. The cores are frozen, so their polarisation is left out. The atoms described are any H, any hydroxyl's O, the nearest metal to any H on metal and, where electrons are trapped, the nearby metal or pair of metals whose spheres gain most s electrons in r²SCAN. Beside an H, those must also match the metals that hold the electrons in our DFT code. If that leaves no O or no metal, the most changed one is added, which is that within 4 Å whose 1s level the defect moves most, up or down. In, Ga and Zn count as bonded to O within 2.65, 2.35 and 2.5 Å, and to H within 2.45, 2.2 and 2.25, and H to O within 1.3. Against PySCF's r²SCAN with all electrons in 11 small molecules, the gradients at In, Ga and Zn were on average 10 to 12% too small with the usual potentials, and 2 to 4% with semicore ones, which free the next s and p shells. With either they were about 4% too small at O, and 3% too large at H. In four cells of amorphous InGaZnO₄, semicore potentials raised In's by 10%, Ga's by 9% and Zn's by 4%. No value here is corrected for that. In five defects' cells with the usual potentials, a cutoff of 600 eV or four k-points moved an element's in r²SCAN by under 1% on average. No larger cell was tried, and no second code has repeated a film. Against seven measured couplings of Zn, Ga and O in crystalline oxides and hydroxides, r²SCAN's median miss was 20%, which misses our bar of 15%, LAK's 20% and HSE06's 18%. r²SCAN's were 20 to 26% too small at three Ga, 43% at the one Zn, and up to 17% too large at three O. With semicore potentials, which we tried afterwards, its median miss was 18%. We found none at In or H, or in a film."], "members": [{"member": "cell 1, site 103, Zn 56 (3 O and 1 H)", "note": "Its form is of a sort that usually isn't the lowest at this charge.", "r²SCAN": 16.6, "LAK": 16.9, "HSE06": 16.7}, {"member": "cell 1, site 131, Zn 50 (3 O and 1 H)", "note": "Its form is of a sort that usually isn't the lowest at this charge.", "r²SCAN": 19.9, "LAK": 20.0, "HSE06": 20.7}, {"member": "cell 2, site 110, Zn 68 (3 O and 1 H)", "note": "Its form leaves a lasting rearrangement of the film. Its form is of a sort that usually isn't the lowest at this charge.", "r²SCAN": 16.6, "LAK": 17.1, "HSE06": 17.3}, {"member": "cell 2, site 98, Zn 63 (3 O and 1 H)", "note": "Its form is of a sort that usually isn't the lowest at this charge.", "r²SCAN": 36.1, "LAK": 36.7, "HSE06": 36.7}, {"member": "cell 3, site 128, Zn 62 (3 O and 1 H)", "note": "Its form is of a sort that usually isn't the lowest at this charge.", "r²SCAN": 19.7, "LAK": 19.9, "HSE06": 20.6}, {"member": "cell 3, site 145, Zn 42 (3 O and 1 H)", "note": "Its form is of a sort that usually isn't the lowest at this charge.", "r²SCAN": 9.9, "LAK": 10.1, "HSE06": 10.2}, {"member": "cell 3, site 83, Zn 53 (3 O and 1 H)", "note": "Its form is of a sort that usually isn't the lowest at this charge.", "r²SCAN": 26.2, "LAK": 26.8, "HSE06": 27.7}, {"member": "cell 4, site 125, Zn 69 (3 O and 1 H)", "note": "Its form is of a sort that usually isn't the lowest at this charge.", "r²SCAN": 9.2, "LAK": 9.6, "HSE06": 9.5}, {"member": "cell 4, site 130, Zn 37 (3 O and 1 H)", "note": "Its form leaves a lasting rearrangement of the film. Its form is of a sort that usually isn't the lowest at this charge.", "r²SCAN": 30.7, "LAK": 31.4, "HSE06": 31.9}, {"member": "cell 4, site 133, Zn 56 (3 O and 1 H)", "note": "Its form is of a sort that usually isn't the lowest at this charge.", "r²SCAN": 21.8, "LAK": 22.3, "HSE06": 22.5}, {"member": "cell 5, site 79, Zn 31 (3 O and 1 H)", "note": "Its form is of a sort that usually isn't the lowest at this charge.", "r²SCAN": 18.2, "LAK": 18.8, "HSE06": 19.4}, {"member": "cell 5, site 97, Zn 54 (4 O and 1 H)", "note": "Its form is of a sort that usually isn't the lowest at this charge.", "r²SCAN": 20.9, "LAK": 21.2, "HSE06": 21.4}, {"member": "cell 5, site 98, Zn 51 (3 O and 1 H)", "note": "Its form is of a sort that usually isn't the lowest at this charge.", "r²SCAN": 26.3, "LAK": 26.8, "HSE06": 27.2}, {"member": "cell 6, site 102, Zn 24 (4 O and 1 H)", "note": "Its form is of a sort that usually isn't the lowest at this charge.", "r²SCAN": 25.1, "LAK": 25.7, "HSE06": 25.8}, {"member": "cell 6, site 108, Zn 70 (4 O and 1 H)", "note": "Its form leaves a lasting rearrangement of the film. Its form is of a sort that usually isn't the lowest at this charge.", "r²SCAN": 9.9, "LAK": 10.0, "HSE06": 10.2}, {"member": "cell 6, site 118, Zn 46 (3 O and 1 H)", "note": "Its form is of a sort that usually isn't the lowest at this charge.", "r²SCAN": 5.6, "LAK": 5.9, "HSE06": 6.1}, {"member": "cell 6, site 94, Zn 50 (3 O and 1 H)", "note": "Its form leaves a lasting rearrangement of the film. Its form is of a sort that usually isn't the lowest at this charge.", "r²SCAN": 20.0, "LAK": 20.1, "HSE06": 20.8}], "agreement": {"margin": 0.2, "all methods": {"on_each_member's_sign": {"agree": 17, "disagree": 0}, "on_each_pair's_order": {"agree": 130, "disagree": 0, "too_close_to_tell": 6}}, "LAK against r²SCAN": {"on_each_member's_sign": {"agree": 17, "disagree": 0}, "on_each_pair's_order": {"agree": 130, "disagree": 0, "too_close_to_tell": 6}, "mean_difference": 0.388, "mean_absolute_difference_as_percent_of_the_mean_size": 2.0, "mean_absolute_difference_in_changes_between_members_as_percent_of_their_mean_size": 2.6}, "HSE06 against r²SCAN": {"on_each_member's_sign": {"agree": 17, "disagree": 0}, "on_each_pair's_order": {"agree": 130, "disagree": 0, "too_close_to_tell": 6}, "mean_difference": 0.706, "mean_absolute_difference_as_percent_of_the_mean_size": 3.6, "mean_absolute_difference_in_changes_between_members_as_percent_of_their_mean_size": 4.6}}}, {"quantity": "the size of ⁶⁷Zn's C_Q at the most changed metal within 4 Å at charge +1, in MHz", "methods_and_checks": ["Plane-wave PAW DFT in VASP 6.6.1, with the potentials In_d, Ga_d_GW, Zn, O and H, at 450 eV, in a periodic amorphous cell of about 72 metal atoms, made self-consistent at the one k-point (¼, ¼, ¼). Each run begins with a rough one in PBEsol, which in a charged cell gives a BRMIX warning, as it starts from neutral atoms. Every run is a single point at a structure that r²SCAN relaxed in our DFT code, in a cell that a learned potential had quenched. A defect's structure is a minimum from a search about one site. It needn't be the lowest there, nor its charge the stable one. The cell has one defect for about 100 O, and a uniform background cancels any charge. Its O are matched to the perfect film's by the least movement, which also names any vacant site, and a distance from the defect is from the nearest of that site and its H. r²SCAN and LAK are meta-GGAs, and HSE06 is a screened hybrid. A quadrupole coupling, as NMR sees it, is C_Q = eQV_zz/h, where V_zz is the largest principal value in size of the electric field gradient at the nucleus, with the atoms at rest and no spin. η is that tensor's asymmetry, from 0 to 1, and near 1 the sign of C_Q means little. Q is 2.85783 for ²H, −25.58 for ¹⁷O, 772 for ¹¹⁵In, 107 for ⁷¹Ga and 122 for ⁶⁷Zn, in mb (Pyykkö, Mol. Phys. 116, 1328, 2018), the last good to 8%. The cores are frozen, so their polarisation is left out. The atoms described are any H, any hydroxyl's O, the nearest metal to any H on metal and, where electrons are trapped, the nearby metal or pair of metals whose spheres gain most s electrons in r²SCAN. Beside an H, those must also match the metals that hold the electrons in our DFT code. If that leaves no O or no metal, the most changed one is added, which is that within 4 Å whose 1s level the defect moves most, up or down. In, Ga and Zn count as bonded to O within 2.65, 2.35 and 2.5 Å, and to H within 2.45, 2.2 and 2.25, and H to O within 1.3. Against PySCF's r²SCAN with all electrons in 11 small molecules, the gradients at In, Ga and Zn were on average 10 to 12% too small with the usual potentials, and 2 to 4% with semicore ones, which free the next s and p shells. With either they were about 4% too small at O, and 3% too large at H. In four cells of amorphous InGaZnO₄, semicore potentials raised In's by 10%, Ga's by 9% and Zn's by 4%. No value here is corrected for that. In five defects' cells with the usual potentials, a cutoff of 600 eV or four k-points moved an element's in r²SCAN by under 1% on average. No larger cell was tried, and no second code has repeated a film. Against seven measured couplings of Zn, Ga and O in crystalline oxides and hydroxides, r²SCAN's median miss was 20%, which misses our bar of 15%, LAK's 20% and HSE06's 18%. r²SCAN's were 20 to 26% too small at three Ga, 43% at the one Zn, and up to 17% too large at three O. With semicore potentials, which we tried afterwards, its median miss was 18%. We found none at In or H, or in a film."], "members": [{"member": "cell 1, site 131, Zn 70 (4 O)", "r²SCAN": 7.1, "LAK": 7.3, "HSE06": 7.3}, {"member": "cell 1, site 83, Zn 71 (5 O)", "note": "Its form leaves a lasting rearrangement of the film.", "r²SCAN": 31.0, "LAK": 31.5, "HSE06": 32.2}, {"member": "cell 2, site 110, Zn 58 (4 O)", "note": "Its form leaves a lasting rearrangement of the film.", "r²SCAN": 27.0, "LAK": 27.4, "HSE06": 27.6}, {"member": "cell 2, site 146, Zn 26 (4 O)", "r²SCAN": 14.4, "LAK": 14.6, "HSE06": 15.1}, {"member": "cell 3, site 128, Zn 62 (3 O)", "note": "Its form leaves a lasting rearrangement of the film.", "r²SCAN": 56.7, "LAK": 57.8, "HSE06": 57.3}, {"member": "cell 3, site 145, Zn 42 (4 O)", "r²SCAN": 21.5, "LAK": 21.9, "HSE06": 22.6}, {"member": "cell 4, site 118, Zn 62 (4 O)", "r²SCAN": 18.3, "LAK": 18.3, "HSE06": 18.8}, {"member": "cell 4, site 133, Zn 33 (6 O)", "r²SCAN": 16.7, "LAK": 17.3, "HSE06": 17.4}, {"member": "cell 5, site 107, Zn 63 (4 O)", "r²SCAN": 15.0, "LAK": 15.3, "HSE06": 15.3}, {"member": "cell 5, site 79, Zn 59 (4 O)", "r²SCAN": 24.1, "LAK": 24.4, "HSE06": 24.5}, {"member": "cell 5, site 97, Zn 48 (4 O)", "r²SCAN": 28.8, "LAK": 29.0, "HSE06": 29.3}, {"member": "cell 6, site 102, Zn 39 (4 O)", "note": "Its form leaves a lasting rearrangement of the film.", "r²SCAN": 21.2, "LAK": 21.6, "HSE06": 21.8}, {"member": "cell 6, site 108, Zn 28 (4 O)", "note": "Its form leaves a lasting rearrangement of the film.", "r²SCAN": 9.8, "LAK": 10.0, "HSE06": 10.1}, {"member": "cell 6, site 118, Zn 53 (3 O)", "note": "Its form leaves a lasting rearrangement of the film. Its form lies over another that a wider search found at its site.", "r²SCAN": 49.8, "LAK": 50.6, "HSE06": 50.6}], "agreement": {"margin": 0.2, "all methods": {"on_each_member's_sign": {"agree": 14, "disagree": 0}, "on_each_pair's_order": {"agree": 90, "disagree": 0, "too_close_to_tell": 1}}, "LAK against r²SCAN": {"on_each_member's_sign": {"agree": 14, "disagree": 0}, "on_each_pair's_order": {"agree": 91, "disagree": 0}, "mean_difference": 0.4, "mean_absolute_difference_as_percent_of_the_mean_size": 1.6, "mean_absolute_difference_in_changes_between_members_as_percent_of_their_mean_size": 2.0}, "HSE06 against r²SCAN": {"on_each_member's_sign": {"agree": 14, "disagree": 0}, "on_each_pair's_order": {"agree": 90, "disagree": 0, "too_close_to_tell": 1}, "mean_difference": 0.607, "mean_absolute_difference_as_percent_of_the_mean_size": 2.5, "mean_absolute_difference_in_changes_between_members_as_percent_of_their_mean_size": 2.1}}}, {"quantity": "the size of ⁷¹Ga's C_Q at the nearest metal to an H on metal at charge −1, in MHz", "methods_and_checks": ["Plane-wave PAW DFT in VASP 6.6.1, with the potentials In_d, Ga_d_GW, Zn, O and H, at 450 eV, in a periodic amorphous cell of about 72 metal atoms, made self-consistent at the one k-point (¼, ¼, ¼). Each run begins with a rough one in PBEsol, which in a charged cell gives a BRMIX warning, as it starts from neutral atoms. Every run is a single point at a structure that r²SCAN relaxed in our DFT code, in a cell that a learned potential had quenched. A defect's structure is a minimum from a search about one site. It needn't be the lowest there, nor its charge the stable one. The cell has one defect for about 100 O, and a uniform background cancels any charge. Its O are matched to the perfect film's by the least movement, which also names any vacant site, and a distance from the defect is from the nearest of that site and its H. r²SCAN and LAK are meta-GGAs, and HSE06 is a screened hybrid. A quadrupole coupling, as NMR sees it, is C_Q = eQV_zz/h, where V_zz is the largest principal value in size of the electric field gradient at the nucleus, with the atoms at rest and no spin. η is that tensor's asymmetry, from 0 to 1, and near 1 the sign of C_Q means little. Q is 2.85783 for ²H, −25.58 for ¹⁷O, 772 for ¹¹⁵In, 107 for ⁷¹Ga and 122 for ⁶⁷Zn, in mb (Pyykkö, Mol. Phys. 116, 1328, 2018), the last good to 8%. The cores are frozen, so their polarisation is left out. The atoms described are any H, any hydroxyl's O, the nearest metal to any H on metal and, where electrons are trapped, the nearby metal or pair of metals whose spheres gain most s electrons in r²SCAN. Beside an H, those must also match the metals that hold the electrons in our DFT code. If that leaves no O or no metal, the most changed one is added, which is that within 4 Å whose 1s level the defect moves most, up or down. In, Ga and Zn count as bonded to O within 2.65, 2.35 and 2.5 Å, and to H within 2.45, 2.2 and 2.25, and H to O within 1.3. Against PySCF's r²SCAN with all electrons in 11 small molecules, the gradients at In, Ga and Zn were on average 10 to 12% too small with the usual potentials, and 2 to 4% with semicore ones, which free the next s and p shells. With either they were about 4% too small at O, and 3% too large at H. In four cells of amorphous InGaZnO₄, semicore potentials raised In's by 10%, Ga's by 9% and Zn's by 4%. No value here is corrected for that. In five defects' cells with the usual potentials, a cutoff of 600 eV or four k-points moved an element's in r²SCAN by under 1% on average. No larger cell was tried, and no second code has repeated a film. Against seven measured couplings of Zn, Ga and O in crystalline oxides and hydroxides, r²SCAN's median miss was 20%, which misses our bar of 15%, LAK's 20% and HSE06's 18%. r²SCAN's were 20 to 26% too small at three Ga, 43% at the one Zn, and up to 17% too large at three O. With semicore potentials, which we tried afterwards, its median miss was 18%. We found none at In or H, or in a film."], "members": [{"member": "cell 1, site 80, Ga 15 (3 O and 1 H)", "note": "Its form leaves a lasting rearrangement of the film. Its form is of a sort that usually isn't the lowest at this charge.", "r²SCAN": 29.0, "LAK": 28.9, "HSE06": 29.6}, {"member": "cell 1, site 83, Ga 23 (3 O and 1 H)", "note": "Its form is of a sort that usually isn't the lowest at this charge.", "r²SCAN": 24.1, "LAK": 24.0, "HSE06": 24.5}, {"member": "cell 2, site 146, Ga 20 (3 O and 1 H)", "note": "Its form leaves a lasting rearrangement of the film. Its form is of a sort that usually isn't the lowest at this charge.", "r²SCAN": 20.5, "LAK": 20.5, "HSE06": 20.9}, {"member": "cell 3, site 113, Ga 13 (3 O and 1 H)", "note": "Its form is of a sort that usually isn't the lowest at this charge.", "r²SCAN": 21.8, "LAK": 22.0, "HSE06": 22.5}], "agreement": {"margin": 0.2, "all methods": {"on_each_member's_sign": {"agree": 4, "disagree": 0}, "on_each_pair's_order": {"agree": 6, "disagree": 0}}, "LAK against r²SCAN": {"on_each_member's_sign": {"agree": 4, "disagree": 0}, "on_each_pair's_order": {"agree": 6, "disagree": 0}, "mean_difference": 0.0, "mean_absolute_difference_as_percent_of_the_mean_size": 0.4, "mean_absolute_difference_in_changes_between_members_as_percent_of_their_mean_size": 3.6}, "HSE06 against r²SCAN": {"on_each_member's_sign": {"agree": 4, "disagree": 0}, "on_each_pair's_order": {"agree": 6, "disagree": 0}, "mean_difference": 0.525, "mean_absolute_difference_as_percent_of_the_mean_size": 2.2, "mean_absolute_difference_in_changes_between_members_as_percent_of_their_mean_size": 4.0}}}, {"quantity": "the size of ⁷¹Ga's C_Q at a metal with a share of the trapped electrons at charge −1 (with two electrons trapped on metals), in MHz", "methods_and_checks": ["Plane-wave PAW DFT in VASP 6.6.1, with the potentials In_d, Ga_d_GW, Zn, O and H, at 450 eV, in a periodic amorphous cell of about 72 metal atoms, made self-consistent at the one k-point (¼, ¼, ¼). Each run begins with a rough one in PBEsol, which in a charged cell gives a BRMIX warning, as it starts from neutral atoms. Every run is a single point at a structure that r²SCAN relaxed in our DFT code, in a cell that a learned potential had quenched. A defect's structure is a minimum from a search about one site. It needn't be the lowest there, nor its charge the stable one. The cell has one defect for about 100 O, and a uniform background cancels any charge. Its O are matched to the perfect film's by the least movement, which also names any vacant site, and a distance from the defect is from the nearest of that site and its H. r²SCAN and LAK are meta-GGAs, and HSE06 is a screened hybrid. A quadrupole coupling, as NMR sees it, is C_Q = eQV_zz/h, where V_zz is the largest principal value in size of the electric field gradient at the nucleus, with the atoms at rest and no spin. η is that tensor's asymmetry, from 0 to 1, and near 1 the sign of C_Q means little. Q is 2.85783 for ²H, −25.58 for ¹⁷O, 772 for ¹¹⁵In, 107 for ⁷¹Ga and 122 for ⁶⁷Zn, in mb (Pyykkö, Mol. Phys. 116, 1328, 2018), the last good to 8%. The cores are frozen, so their polarisation is left out. The atoms described are any H, any hydroxyl's O, the nearest metal to any H on metal and, where electrons are trapped, the nearby metal or pair of metals whose spheres gain most s electrons in r²SCAN. Beside an H, those must also match the metals that hold the electrons in our DFT code. If that leaves no O or no metal, the most changed one is added, which is that within 4 Å whose 1s level the defect moves most, up or down. In, Ga and Zn count as bonded to O within 2.65, 2.35 and 2.5 Å, and to H within 2.45, 2.2 and 2.25, and H to O within 1.3. Against PySCF's r²SCAN with all electrons in 11 small molecules, the gradients at In, Ga and Zn were on average 10 to 12% too small with the usual potentials, and 2 to 4% with semicore ones, which free the next s and p shells. With either they were about 4% too small at O, and 3% too large at H. In four cells of amorphous InGaZnO₄, semicore potentials raised In's by 10%, Ga's by 9% and Zn's by 4%. No value here is corrected for that. In five defects' cells with the usual potentials, a cutoff of 600 eV or four k-points moved an element's in r²SCAN by under 1% on average. No larger cell was tried, and no second code has repeated a film. Against seven measured couplings of Zn, Ga and O in crystalline oxides and hydroxides, r²SCAN's median miss was 20%, which misses our bar of 15%, LAK's 20% and HSE06's 18%. r²SCAN's were 20 to 26% too small at three Ga, 43% at the one Zn, and up to 17% too large at three O. With semicore potentials, which we tried afterwards, its median miss was 18%. We found none at In or H, or in a film."], "members": [{"member": "cell 1, site 80, Ga 15 (3 O)", "note": "Its form is shallow in r²SCAN, and may ionise in a larger cell. Its form is of a sort that in HSE06 is almost never as stable as charge +1, except in Ga-rich films with no In.", "r²SCAN": 23.9, "LAK": 25.3, "HSE06": 25.7}, {"member": "cell 2, site 146, Ga 20 (3 O)", "note": "Its form is shallow in r²SCAN, and may ionise in a larger cell. Its form leaves a lasting rearrangement of the film. Its form is of a sort that in HSE06 is almost never as stable as charge +1, except in Ga-rich films with no In.", "r²SCAN": 9.7, "LAK": 11.8, "HSE06": 11.8}, {"member": "cell 4, site 125, Ga 12 (3 O)", "note": "Its form is shallow in r²SCAN, and may ionise in a larger cell. Its form is of a sort that in HSE06 is almost never as stable as charge +1, except in Ga-rich films with no In.", "r²SCAN": 35.9, "LAK": 37.0, "HSE06": 37.8}, {"member": "cell 5, site 79, Ga 14 (3 O)", "note": "Its form lies over another that a wider search found at its site. Its form is of a sort that in HSE06 is almost never as stable as charge +1, except in Ga-rich films with no In.", "r²SCAN": 16.5, "LAK": 15.6, "HSE06": 17.3}, {"member": "cell 6, site 118, Ga 14 (3 O)", "note": "Its form is shallow in r²SCAN, and may ionise in a larger cell. Its form leaves a lasting rearrangement of the film. Its form is of a sort that in HSE06 is almost never as stable as charge +1, except in Ga-rich films with no In. Its form relaxes to another structure in HSE06.", "r²SCAN": 26.5, "LAK": 28.0, "HSE06": 28.3}], "agreement": {"margin": 0.2, "all methods": {"on_each_member's_sign": {"agree": 5, "disagree": 0}, "on_each_pair's_order": {"agree": 10, "disagree": 0}}, "LAK against r²SCAN": {"on_each_member's_sign": {"agree": 5, "disagree": 0}, "on_each_pair's_order": {"agree": 10, "disagree": 0}, "mean_difference": 1.04, "mean_absolute_difference_as_percent_of_the_mean_size": 6.2, "mean_absolute_difference_in_changes_between_members_as_percent_of_their_mean_size": 10.3}, "HSE06 against r²SCAN": {"on_each_member's_sign": {"agree": 5, "disagree": 0}, "on_each_pair's_order": {"agree": 10, "disagree": 0}, "mean_difference": 1.68, "mean_absolute_difference_as_percent_of_the_mean_size": 7.5, "mean_absolute_difference_in_changes_between_members_as_percent_of_their_mean_size": 4.3}}}, {"quantity": "the size of ⁷¹Ga's C_Q at the most changed metal within 4 Å at charge +1, in MHz", "methods_and_checks": ["Plane-wave PAW DFT in VASP 6.6.1, with the potentials In_d, Ga_d_GW, Zn, O and H, at 450 eV, in a periodic amorphous cell of about 72 metal atoms, made self-consistent at the one k-point (¼, ¼, ¼). Each run begins with a rough one in PBEsol, which in a charged cell gives a BRMIX warning, as it starts from neutral atoms. Every run is a single point at a structure that r²SCAN relaxed in our DFT code, in a cell that a learned potential had quenched. A defect's structure is a minimum from a search about one site. It needn't be the lowest there, nor its charge the stable one. The cell has one defect for about 100 O, and a uniform background cancels any charge. Its O are matched to the perfect film's by the least movement, which also names any vacant site, and a distance from the defect is from the nearest of that site and its H. r²SCAN and LAK are meta-GGAs, and HSE06 is a screened hybrid. A quadrupole coupling, as NMR sees it, is C_Q = eQV_zz/h, where V_zz is the largest principal value in size of the electric field gradient at the nucleus, with the atoms at rest and no spin. η is that tensor's asymmetry, from 0 to 1, and near 1 the sign of C_Q means little. Q is 2.85783 for ²H, −25.58 for ¹⁷O, 772 for ¹¹⁵In, 107 for ⁷¹Ga and 122 for ⁶⁷Zn, in mb (Pyykkö, Mol. Phys. 116, 1328, 2018), the last good to 8%. The cores are frozen, so their polarisation is left out. The atoms described are any H, any hydroxyl's O, the nearest metal to any H on metal and, where electrons are trapped, the nearby metal or pair of metals whose spheres gain most s electrons in r²SCAN. Beside an H, those must also match the metals that hold the electrons in our DFT code. If that leaves no O or no metal, the most changed one is added, which is that within 4 Å whose 1s level the defect moves most, up or down. In, Ga and Zn count as bonded to O within 2.65, 2.35 and 2.5 Å, and to H within 2.45, 2.2 and 2.25, and H to O within 1.3. Against PySCF's r²SCAN with all electrons in 11 small molecules, the gradients at In, Ga and Zn were on average 10 to 12% too small with the usual potentials, and 2 to 4% with semicore ones, which free the next s and p shells. With either they were about 4% too small at O, and 3% too large at H. In four cells of amorphous InGaZnO₄, semicore potentials raised In's by 10%, Ga's by 9% and Zn's by 4%. No value here is corrected for that. In five defects' cells with the usual potentials, a cutoff of 600 eV or four k-points moved an element's in r²SCAN by under 1% on average. No larger cell was tried, and no second code has repeated a film. Against seven measured couplings of Zn, Ga and O in crystalline oxides and hydroxides, r²SCAN's median miss was 20%, which misses our bar of 15%, LAK's 20% and HSE06's 18%. r²SCAN's were 20 to 26% too small at three Ga, 43% at the one Zn, and up to 17% too large at three O. With semicore potentials, which we tried afterwards, its median miss was 18%. We found none at In or H, or in a film."], "members": [{"member": "cell 1, site 80, Ga 22 (5 O)", "r²SCAN": 22.7, "LAK": 23.0, "HSE06": 23.7}, {"member": "cell 4, site 125, Ga 14 (4 O)", "r²SCAN": 12.9, "LAK": 13.1, "HSE06": 13.5}, {"member": "cell 4, site 130, Ga 23 (4 O)", "r²SCAN": 15.8, "LAK": 16.0, "HSE06": 16.6}, {"member": "cell 6, site 94, Ga 17 (5 O)", "note": "Its form leaves a lasting rearrangement of the film.", "r²SCAN": 7.6, "LAK": 7.7, "HSE06": 8.0}], "agreement": {"margin": 0.2, "all methods": {"on_each_member's_sign": {"agree": 4, "disagree": 0}, "on_each_pair's_order": {"agree": 6, "disagree": 0}}, "LAK against r²SCAN": {"on_each_member's_sign": {"agree": 4, "disagree": 0}, "on_each_pair's_order": {"agree": 6, "disagree": 0}, "mean_difference": 0.2, "mean_absolute_difference_as_percent_of_the_mean_size": 1.4, "mean_absolute_difference_in_changes_between_members_as_percent_of_their_mean_size": 1.2}, "HSE06 against r²SCAN": {"on_each_member's_sign": {"agree": 4, "disagree": 0}, "on_each_pair's_order": {"agree": 6, "disagree": 0}, "mean_difference": 0.7, "mean_absolute_difference_as_percent_of_the_mean_size": 4.7, "mean_absolute_difference_in_changes_between_members_as_percent_of_their_mean_size": 4.1}}}, {"quantity": "the size of ⁶⁷Zn's C_Q at a metal with a share of the trapped electrons at charge −1 (with two electrons trapped on metals), in MHz", "methods_and_checks": ["Plane-wave PAW DFT in VASP 6.6.1, with the potentials In_d, Ga_d_GW, Zn, O and H, at 450 eV, in a periodic amorphous cell of about 72 metal atoms, made self-consistent at the one k-point (¼, ¼, ¼). Each run begins with a rough one in PBEsol, which in a charged cell gives a BRMIX warning, as it starts from neutral atoms. Every run is a single point at a structure that r²SCAN relaxed in our DFT code, in a cell that a learned potential had quenched. A defect's structure is a minimum from a search about one site. It needn't be the lowest there, nor its charge the stable one. The cell has one defect for about 100 O, and a uniform background cancels any charge. Its O are matched to the perfect film's by the least movement, which also names any vacant site, and a distance from the defect is from the nearest of that site and its H. r²SCAN and LAK are meta-GGAs, and HSE06 is a screened hybrid. A quadrupole coupling, as NMR sees it, is C_Q = eQV_zz/h, where V_zz is the largest principal value in size of the electric field gradient at the nucleus, with the atoms at rest and no spin. η is that tensor's asymmetry, from 0 to 1, and near 1 the sign of C_Q means little. Q is 2.85783 for ²H, −25.58 for ¹⁷O, 772 for ¹¹⁵In, 107 for ⁷¹Ga and 122 for ⁶⁷Zn, in mb (Pyykkö, Mol. Phys. 116, 1328, 2018), the last good to 8%. The cores are frozen, so their polarisation is left out. The atoms described are any H, any hydroxyl's O, the nearest metal to any H on metal and, where electrons are trapped, the nearby metal or pair of metals whose spheres gain most s electrons in r²SCAN. Beside an H, those must also match the metals that hold the electrons in our DFT code. If that leaves no O or no metal, the most changed one is added, which is that within 4 Å whose 1s level the defect moves most, up or down. In, Ga and Zn count as bonded to O within 2.65, 2.35 and 2.5 Å, and to H within 2.45, 2.2 and 2.25, and H to O within 1.3. Against PySCF's r²SCAN with all electrons in 11 small molecules, the gradients at In, Ga and Zn were on average 10 to 12% too small with the usual potentials, and 2 to 4% with semicore ones, which free the next s and p shells. With either they were about 4% too small at O, and 3% too large at H. In four cells of amorphous InGaZnO₄, semicore potentials raised In's by 10%, Ga's by 9% and Zn's by 4%. No value here is corrected for that. In five defects' cells with the usual potentials, a cutoff of 600 eV or four k-points moved an element's in r²SCAN by under 1% on average. No larger cell was tried, and no second code has repeated a film. Against seven measured couplings of Zn, Ga and O in crystalline oxides and hydroxides, r²SCAN's median miss was 20%, which misses our bar of 15%, LAK's 20% and HSE06's 18%. r²SCAN's were 20 to 26% too small at three Ga, 43% at the one Zn, and up to 17% too large at three O. With semicore potentials, which we tried afterwards, its median miss was 18%. We found none at In or H, or in a film."], "members": [{"member": "cell 1, site 80, Zn 30 (3 O)", "note": "Its form is shallow in r²SCAN, and may ionise in a larger cell. Its form is of a sort that in HSE06 is almost never as stable as charge +1, except in Ga-rich films with no In.", "r²SCAN": 28.4, "LAK": 29.2, "HSE06": 30.4}, {"member": "cell 1, site 83, Zn 54 (3 O)", "note": "Its form is shallow in r²SCAN, and may ionise in a larger cell. Its form leaves a lasting rearrangement of the film. Its form is of a sort that in HSE06 is almost never as stable as charge +1, except in Ga-rich films with no In.", "r²SCAN": 14.2, "LAK": 15.1, "HSE06": 15.4}, {"member": "cell 2, site 110, from a search of the whole cell, Zn 26 (3 O)", "note": "Its form is shallow in r²SCAN, and may ionise in a larger cell. Its form leaves a lasting rearrangement of the film. Its form is of a sort that in HSE06 is almost never as stable as charge +1, except in Ga-rich films with no In.", "r²SCAN": 19.8, "LAK": 20.7, "HSE06": 21.0}, {"member": "cell 2, site 110, from a search of the whole cell, Zn 36 (3 O)", "note": "Its form is shallow in r²SCAN, and may ionise in a larger cell. Its form leaves a lasting rearrangement of the film. Its form is of a sort that in HSE06 is almost never as stable as charge +1, except in Ga-rich films with no In.", "r²SCAN": 13.5, "LAK": 13.2, "HSE06": 13.5}, {"member": "cell 2, site 98, Zn 26 (3 O)", "note": "Its form is shallow in r²SCAN, and may ionise in a larger cell. Its form leaves a lasting rearrangement of the film. Its form is of a sort that in HSE06 is almost never as stable as charge +1, except in Ga-rich films with no In.", "r²SCAN": 21.2, "LAK": 22.0, "HSE06": 22.2}, {"member": "cell 2, site 98, Zn 36 (3 O)", "note": "Its form is shallow in r²SCAN, and may ionise in a larger cell. Its form leaves a lasting rearrangement of the film. Its form is of a sort that in HSE06 is almost never as stable as charge +1, except in Ga-rich films with no In.", "r²SCAN": 14.3, "LAK": 13.8, "HSE06": 14.4}, {"member": "cell 3, site 113, Zn 61 (3 O)", "note": "Its form is shallow in r²SCAN, and may ionise in a larger cell. Its form is of a sort that in HSE06 is almost never as stable as charge +1, except in Ga-rich films with no In.", "r²SCAN": 19.4, "LAK": 20.0, "HSE06": 20.0}, {"member": "cell 3, site 128, Zn 62 (3 O)", "note": "Its form is shallow in r²SCAN, and may ionise in a larger cell. Its form is of a sort that in HSE06 is almost never as stable as charge +1, except in Ga-rich films with no In.", "r²SCAN": 30.3, "LAK": 31.2, "HSE06": 31.9}, {"member": "cell 3, site 145, Zn 49 (3 O)", "note": "Its form lies over another that a wider search found at its site. Its form is of a sort that in HSE06 is almost never as stable as charge +1, except in Ga-rich films with no In.", "r²SCAN": 11.3, "LAK": 11.5, "HSE06": 12.3}, {"member": "cell 3, site 145, Zn 63 (3 O)", "note": "Its form lies over another that a wider search found at its site. Its form is of a sort that in HSE06 is almost never as stable as charge +1, except in Ga-rich films with no In.", "r²SCAN": 16.5, "LAK": 17.5, "HSE06": 17.5}, {"member": "cell 4, site 125, Zn 65 (3 O)", "note": "Its form is shallow in r²SCAN, and may ionise in a larger cell. Its form is of a sort that in HSE06 is almost never as stable as charge +1, except in Ga-rich films with no In.", "r²SCAN": 14.0, "LAK": 14.5, "HSE06": 15.1}, {"member": "cell 5, site 97, Zn 48 (3 O)", "note": "Its form leaves a lasting rearrangement of the film. Its form is of a sort that in HSE06 is almost never as stable as charge +1, except in Ga-rich films with no In.", "r²SCAN": 18.3, "LAK": 19.1, "HSE06": 19.2}, {"member": "cell 6, site 102, Zn 32 (3 O)", "note": "Its form leaves a lasting rearrangement of the film. Its form is of a sort that in HSE06 is almost never as stable as charge +1, except in Ga-rich films with no In.", "r²SCAN": 14.7, "LAK": 15.5, "HSE06": 15.8}, {"member": "cell 6, site 102, Zn 69 (3 O)", "note": "Its form leaves a lasting rearrangement of the film. Its form is of a sort that in HSE06 is almost never as stable as charge +1, except in Ga-rich films with no In.", "r²SCAN": 13.0, "LAK": 14.1, "HSE06": 14.6}, {"member": "cell 6, site 94, Zn 58 (4 O)", "note": "Its form is shallow in r²SCAN, and may ionise in a larger cell. Its form leaves a lasting rearrangement of the film. Its form is of a sort that in HSE06 is almost never as stable as charge +1, except in Ga-rich films with no In.", "r²SCAN": 11.4, "LAK": 11.9, "HSE06": 12.2}], "agreement": {"margin": 0.2, "all methods": {"on_each_member's_sign": {"agree": 15, "disagree": 0}, "on_each_pair's_order": {"agree": 99, "disagree": 3, "too_close_to_tell": 3}}, "LAK against r²SCAN": {"on_each_member's_sign": {"agree": 15, "disagree": 0}, "on_each_pair's_order": {"agree": 99, "disagree": 3, "too_close_to_tell": 3}, "mean_difference": 0.6, "mean_absolute_difference_as_percent_of_the_mean_size": 4.1, "mean_absolute_difference_in_changes_between_members_as_percent_of_their_mean_size": 7.8}, "HSE06 against r²SCAN": {"on_each_member's_sign": {"agree": 15, "disagree": 0}, "on_each_pair's_order": {"agree": 99, "disagree": 2, "too_close_to_tell": 4}, "mean_difference": 1.01, "mean_absolute_difference_as_percent_of_the_mean_size": 5.8, "mean_absolute_difference_in_changes_between_members_as_percent_of_their_mean_size": 9.4}}}, {"quantity": "the size of ¹¹⁵In's C_Q at the nearest metal to an H on metal at charge −1, in MHz", "methods_and_checks": ["Plane-wave PAW DFT in VASP 6.6.1, with the potentials In_d, Ga_d_GW, Zn, O and H, at 450 eV, in a periodic amorphous cell of about 72 metal atoms, made self-consistent at the one k-point (¼, ¼, ¼). Each run begins with a rough one in PBEsol, which in a charged cell gives a BRMIX warning, as it starts from neutral atoms. Every run is a single point at a structure that r²SCAN relaxed in our DFT code, in a cell that a learned potential had quenched. A defect's structure is a minimum from a search about one site. It needn't be the lowest there, nor its charge the stable one. The cell has one defect for about 100 O, and a uniform background cancels any charge. Its O are matched to the perfect film's by the least movement, which also names any vacant site, and a distance from the defect is from the nearest of that site and its H. r²SCAN and LAK are meta-GGAs, and HSE06 is a screened hybrid. A quadrupole coupling, as NMR sees it, is C_Q = eQV_zz/h, where V_zz is the largest principal value in size of the electric field gradient at the nucleus, with the atoms at rest and no spin. η is that tensor's asymmetry, from 0 to 1, and near 1 the sign of C_Q means little. Q is 2.85783 for ²H, −25.58 for ¹⁷O, 772 for ¹¹⁵In, 107 for ⁷¹Ga and 122 for ⁶⁷Zn, in mb (Pyykkö, Mol. Phys. 116, 1328, 2018), the last good to 8%. The cores are frozen, so their polarisation is left out. The atoms described are any H, any hydroxyl's O, the nearest metal to any H on metal and, where electrons are trapped, the nearby metal or pair of metals whose spheres gain most s electrons in r²SCAN. Beside an H, those must also match the metals that hold the electrons in our DFT code. If that leaves no O or no metal, the most changed one is added, which is that within 4 Å whose 1s level the defect moves most, up or down. In, Ga and Zn count as bonded to O within 2.65, 2.35 and 2.5 Å, and to H within 2.45, 2.2 and 2.25, and H to O within 1.3. Against PySCF's r²SCAN with all electrons in 11 small molecules, the gradients at In, Ga and Zn were on average 10 to 12% too small with the usual potentials, and 2 to 4% with semicore ones, which free the next s and p shells. With either they were about 4% too small at O, and 3% too large at H. In four cells of amorphous InGaZnO₄, semicore potentials raised In's by 10%, Ga's by 9% and Zn's by 4%. No value here is corrected for that. In five defects' cells with the usual potentials, a cutoff of 600 eV or four k-points moved an element's in r²SCAN by under 1% on average. No larger cell was tried, and no second code has repeated a film. Against seven measured couplings of Zn, Ga and O in crystalline oxides and hydroxides, r²SCAN's median miss was 20%, which misses our bar of 15%, LAK's 20% and HSE06's 18%. r²SCAN's were 20 to 26% too small at three Ga, 43% at the one Zn, and up to 17% too large at three O. With semicore potentials, which we tried afterwards, its median miss was 18%. We found none at In or H, or in a film."], "members": [{"member": "cell 2, site 119, In 0 (4 O and 1 H)", "note": "Its form leaves a lasting rearrangement of the film. Its form is of a sort that usually isn't the lowest at this charge.", "r²SCAN": 370.0, "LAK": 366.0, "HSE06": 389.0}, {"member": "cell 4, site 118, In 7 (5 O and 1 H)", "note": "Its form is of a sort that usually isn't the lowest at this charge.", "r²SCAN": 331.0, "LAK": 329.0, "HSE06": 346.0}, {"member": "cell 5, site 107, In 3 (5 O and 1 H)", "note": "Its form is of a sort that usually isn't the lowest at this charge.", "r²SCAN": 288.0, "LAK": 291.0, "HSE06": 302.0}], "agreement": {"margin": 2.0, "all methods": {"on_each_member's_sign": {"agree": 3, "disagree": 0}, "on_each_pair's_order": {"agree": 3, "disagree": 0}}, "LAK against r²SCAN": {"on_each_member's_sign": {"agree": 3, "disagree": 0}, "on_each_pair's_order": {"agree": 3, "disagree": 0}, "mean_difference": -1.0, "mean_absolute_difference_as_percent_of_the_mean_size": 0.9, "mean_absolute_difference_in_changes_between_members_as_percent_of_their_mean_size": 8.5}, "HSE06 against r²SCAN": {"on_each_member's_sign": {"agree": 3, "disagree": 0}, "on_each_pair's_order": {"agree": 3, "disagree": 0}, "mean_difference": 16.0, "mean_absolute_difference_as_percent_of_the_mean_size": 4.9, "mean_absolute_difference_in_changes_between_members_as_percent_of_their_mean_size": 6.1}}}]}